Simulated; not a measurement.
{"material": "Pb in hcp Co at 850 K", "family": "solutes at the grain boundaries of liners, plugs and other chip metals", "design": {"metal": "hcp Co", "solute": "Pb", "kelvin": 850}, "subject": "A solute's segregation to high-angle grain boundaries of a metal", "method": "The DFT code: r²SCAN with PAW at 420 eV and Gaussian smearing of 0.2 eV, extrapolated to none, with spin where the host is Co, and a starting spin on solutes that may keep one. One solute lies in a crystal of 96 to 128 atoms, or at one of three high-angle boundaries in a periodic bicrystal of 80 to 112. The learned potential PET-OMat (or PET-MAD, for Ti, and for O and F in Co, Mo and W) picks up to four sites at each, and DFT relaxes them. The boundaries' widths, the harmonic vibrations and the thermal expansion come from such a potential. White and Coghlan's isotherm combines the sites. Each energy is corrected, from DFT's stress, for the strain that the cell would release if the grain could swell or the boundary widen. The boundary's stiffness is the potential's.", "check_against_measurements": {"summary": "No usable free energy of one solute was found measured in any of these metals, so the checks are on others. On fourteen pairs in Cu, Ni, Al, Pt and Nb, the change between two solutes was 0.28 eV off, against 0.46 for predicting no change, and on ten in Fe it was 0.55 against 0.35, mostly since P and S were 1.1 and 0.7 eV too strong, with nearly every large change in the right direction. The measured values were about 0.6 of ours, so the error grows with the strength. Four pairs in hcp metals were checked, which is too few for a verdict. Ca and Y in Mg (−0.37 and −0.25 eV) were near the −0.32 and −0.27 that we derived from single boundaries' profiles (Mouhib 2024, whose own value from the peak is about −0.16, and Robson 2016). Co and Cr in Zr were too strong by 1.2 and 0.5 eV, against tracer diffusion's −0.07 and 0 (Corvalán Moya 2007), and the cause is unchecked. In an as-grown Ru film, which needn't be at equilibrium, one impurity that segregates in our calculation wasn't enriched at the boundaries (Wang and co-workers). Nothing checks the deepest site or the added volume, and the clean boundaries' energies, which the reports print, failed a check against hot metals, by threefold in W and Mo.", "properties": {"free energy of segregation to the boundaries": {"bar": "unchecked", "least_change_taken_as_resolved": "0.7 eV"}}, "failed": {"a clean boundary's energy": "an error in a change of 0.60 in the logarithm, against a bar of 0.30 and 0.50 for predicting no change"}}, "limits": "Three ordered boundaries stand for a polycrystal's. The sites fill independently, so solutes neither attract nor repel one another, beyond their own images 5 to 10 Å away. Whether the solute would dissolve or precipitate isn't tested. A site is set aside if the boundary rebuilds around it and stays so without the solute. In the small cell one grain can slide about 1 Å towards a solute. Such sites are kept, and their number is rough. A solute with no preference comes out near −0.05 eV, since the sites that are counted can make several monolayers. The boundaries in Ti, hcp Co and Au include twins or other boundaries of low energy, since some that are more general rebuild in the potential. r²SCAN in the DFT code gives hcp Co a fault of −75 mJ/m², against a measured 27 (Korner 1983), and magnetises Pd, which is held nonmagnetic here. The causes are unchecked. A solute with spin starts from one state in each cell, and no lower one is sought. In test cells of non-magnetic metals, of which only Cu's had a grain boundary, other starts lowered none by more than 0.13 eV, except Co in Au (0.7 eV). At the twist boundaries of Ti and hcp Co, the k-mesh lacks some of the cell's symmetry along its long axis, which the DFT code may warn of. The effect wasn't measured.", "values": [{"property": "volume that one dissolved atom adds", "value": 12.447, "unit": "Å³"}, {"property": "free energy of segregation to the boundaries", "value": -0.642, "unit": "eV"}, {"property": "segregation energy at the deepest site that was calculated", "value": -0.756, "unit": "eV"}], "free_energy_of_segregation_eV_by_kelvin": {"400": -0.634, "500": -0.636, "600": -0.637, "700": -0.638, "800": -0.64, "900": -0.643}, "report": "Co is hcp here, with a = 2.471 Å, c = 4.017 Å and a bulk modulus of 233 GPa, and is ferromagnetic, with 1.88 µB an atom.\nIn the grain, Pb (in place of one Co, 12 neighbours at 2.58–2.60 Å and the next at 3.49) changes the volume by +12.45 Å³, or +117% of one Co atom's. The learned potential PET-OMat relaxed that cell, and r²SCAN relaxed it further.\nThe energy to move one Pb from the grain to each site, without vibrations, so that a negative one attracts it. The learned potential PET-OMat picked and first relaxed these sites, and r²SCAN in the DFT code relaxed them further wherever its forces asked for that. A site's number names a place in that clean boundary, and is the same for every solute in this metal. Its count can take in other sites that are nearly alike.\n  (11-22) twin, clean 0.46 J/m² at 0 K:\n    -0.62 eV, counted as 19.8 sites/nm² (in place of one Co, 0.2 Å from site 1, with like sites only 2.31 Å apart, 11 neighbours at 2.52–2.73 Å and the next at 3.02)\n    -0.59 eV, counted as 9.9 sites/nm² (in place of one Co, 0.1 Å from site 3, with like sites only 2.48 Å apart, 12 neighbours at 2.61–2.69 Å and the next at 3.39)\n    -0.40 eV, counted as 19.8 sites/nm² (in place of one Co, 0.1 Å from site 2, with like sites only 2.46 Å apart, 12 neighbours at 2.55–2.74 Å and the next at 3.40)\n    Sites set aside, since the metal stayed rebuilt in the potential once the solute was gone: 1.\n  (10-13) twin, clean 0.31 J/m² at 0 K:\n    -0.76 eV, counted as 5.3 sites/nm² (in place of one Co, 0.0 Å from site 4, with like sites only 2.47 Å apart, 12 neighbours at 2.58–2.68 Å and the next at 3.49)\n    -0.30 eV, counted as 10.7 sites/nm² (in place of one Co, 0.1 Å from site 7, with like sites only 2.45 Å apart, 12 neighbours at 2.56–2.67 Å and the next at 3.42)\n    -0.22 eV, counted as 10.7 sites/nm² (in place of one Co, 0.1 Å from site 1, with like sites only 2.33 Å apart, 11 neighbours at 2.50–2.64 Å and the next at 3.34)\n  Σ7(0001) twist, clean 0.39 J/m² at 0 K:\n    -0.20 eV, counted as 16.2 sites/nm² (in place of one Co, 0.4 Å from site 1, with like sites only 2.26 Å apart, 10 neighbours at 2.47–2.62 Å and the next at 3.25)\n    +0.16 eV, counted as 5.4 sites/nm² (in place of one Co, 0.0 Å from site 3, 12 neighbours at 2.53–2.64 Å and the next at 3.48)\n    +0.23 eV, counted as 16.2 sites/nm² (in place of one Co, 0.0 Å from site 6, with like sites only 2.42 Å apart, 12 neighbours at 2.56–2.62 Å and the next at 3.46)\n    Sites set aside, since the metal stayed rebuilt in the potential once the solute was gone: 1.\nTo the three boundaries together, at 850 K and a quarter of a monolayer, the free energy of segregation is -0.64 eV. It would be -0.58 without the vibrations and thermal expansion, which are the learned potential's, on the structures that it relaxed.\nThe isotherm gives every solute a lone atom's energy, even on neighbouring sites. If only every second one could fill where like sites are marked as close, and no site but those listed, the free energy would be -0.57 eV.", "cells": [{"cell": "clean grain", "dft_version": "0.2.0", "k_mesh": [7, 7, 5], "energy_eV": -492626.2541884353, "stress_GPa": [[-0.0817, 0.0, -0.0], [0.0, -0.0817, -0.0], [-0.0, -0.0, -0.3744]], "total_site_moment_bohr_magnetons": 180.86, "start_made_by": "the ideal lattice", "start_angstrom": {"symbols": ["Co", "Co", "Co", "Co", "Co", "Co", "Co", "Co", "Co", "Co", "Co", "Co", "Co", "Co", "Co", "Co", "Co", "Co", "Co", "Co", "Co", "Co", "Co", "Co", "Co", "Co", "Co", "Co", "Co", "Co", "Co", "Co", "Co", "Co", "Co", "Co", "Co", "Co", "Co", "Co", "Co", "Co", "Co", "Co", "Co", "Co", "Co", "Co", "Co", "Co", "Co", "Co", "Co", "Co", "Co", "Co", "Co", "Co", "Co", "Co", "Co", "Co", "Co", "Co", "Co", "Co", "Co", "Co", "Co", "Co", "Co", "Co", "Co", "Co", "Co", "Co", "Co", "Co", "Co", "Co", "Co", "Co", "Co", "Co", "Co", "Co", "Co", "Co", "Co", "Co", "Co", "Co", "Co", "Co", "Co", "Co"], "cell": [[9.8848, 0.0, 0.0], [-4.9424, 8.560488, 0.0], [0.0, 0.0, 12.0507]], "positions": [[0.0, 0.0, 0.0], [0.0, 1.426748, 2.00845], [0.0, 0.0, 4.0169], [0.0, 1.426748, 6.02535], [0.0, 0.0, 8.0338], [0.0, 1.426748, 10.04225], [-1.2356, 2.140122, 0.0], [-1.2356, 3.56687, 2.00845], [-1.2356, 2.140122, 4.0169], [-1.2356, 3.56687, 6.02535], [-1.2356, 2.140122, 8.0338], [-1.2356, 3.56687, 10.04225], [-2.4712, 4.280244, 0.0], [-2.4712, 5.706992, 2.00845], [-2.4712, 4.280244, 4.0169], [-2.4712, 5.706992, 6.02535], [-2.4712, 4.280244, 8.0338], [-2.4712, 5.706992, 10.04225], [-3.7068, 6.420366, 0.0], [-3.7068, 7.847114, 2.00845], [-3.7068, 6.420366, 4.0169], [-3.7068, 7.847114, 6.02535], [-3.7068, 6.420366, 8.0338], [-3.7068, 7.847114, 10.04225], [2.4712, 0.0, 0.0], [2.4712, 1.426748, 2.00845], [2.4712, 0.0, 4.0169], [2.4712, 1.426748, 6.02535], [2.4712, 0.0, 8.0338], [2.4712, 1.426748, 10.04225], [1.2356, 2.140122, 0.0], [1.2356, 3.56687, 2.00845], [1.2356, 2.140122, 4.0169], [1.2356, 3.56687, 6.02535], [1.2356, 2.140122, 8.0338], [1.2356, 3.56687, 10.04225], [0.0, 4.280244, 0.0], [0.0, 5.706992, 2.00845], [0.0, 4.280244, 4.0169], [0.0, 5.706992, 6.02535], [0.0, 4.280244, 8.0338], [0.0, 5.706992, 10.04225], [-1.2356, 6.420366, 0.0], [-1.2356, 7.847114, 2.00845], [-1.2356, 6.420366, 4.0169], [-1.2356, 7.847114, 6.02535], [-1.2356, 6.420366, 8.0338], [-1.2356, 7.847114, 10.04225], [4.9424, 0.0, 0.0], [4.9424, 1.426748, 2.00845], [4.9424, 0.0, 4.0169], [4.9424, 1.426748, 6.02535], [4.9424, 0.0, 8.0338], [4.9424, 1.426748, 10.04225], [3.7068, 2.140122, 0.0], [3.7068, 3.56687, 2.00845], [3.7068, 2.140122, 4.0169], [3.7068, 3.56687, 6.02535], [3.7068, 2.140122, 8.0338], [3.7068, 3.56687, 10.04225], [2.4712, 4.280244, 0.0], [2.4712, 5.706992, 2.00845], [2.4712, 4.280244, 4.0169], [2.4712, 5.706992, 6.02535], [2.4712, 4.280244, 8.0338], [2.4712, 5.706992, 10.04225], [1.2356, 6.420366, 0.0], [1.2356, 7.847114, 2.00845], [1.2356, 6.420366, 4.0169], [1.2356, 7.847114, 6.02535], [1.2356, 6.420366, 8.0338], [1.2356, 7.847114, 10.04225], [7.4136, 0.0, 0.0], [7.4136, 1.426748, 2.00845], [7.4136, 0.0, 4.0169], [7.4136, 1.426748, 6.02535], [7.4136, 0.0, 8.0338], [7.4136, 1.426748, 10.04225], [6.178, 2.140122, 0.0], [6.178, 3.56687, 2.00845], [6.178, 2.140122, 4.0169], [6.178, 3.56687, 6.02535], [6.178, 2.140122, 8.0338], [6.178, 3.56687, 10.04225], [4.9424, 4.280244, 0.0], [4.9424, 5.706992, 2.00845], [4.9424, 4.280244, 4.0169], [4.9424, 5.706992, 6.02535], [4.9424, 4.280244, 8.0338], [4.9424, 5.706992, 10.04225], [3.7068, 6.420366, 0.0], [3.7068, 7.847114, 2.00845], [3.7068, 6.420366, 4.0169], [3.7068, 7.847114, 6.02535], [3.7068, 6.420366, 8.0338], [3.7068, 7.847114, 10.04225]]}, "relaxed_by_dft_angstrom": {"symbols": ["Co", "Co", "Co", "Co", "Co", "Co", "Co", "Co", "Co", "Co", "Co", "Co", "Co", "Co", "Co", "Co", "Co", "Co", "Co", "Co", "Co", "Co", "Co", "Co", "Co", "Co", "Co", "Co", "Co", "Co", "Co", "Co", "Co", "Co", "Co", "Co", "Co", "Co", "Co", "Co", "Co", "Co", "Co", "Co", "Co", "Co", "Co", "Co", "Co", "Co", "Co", "Co", "Co", "Co", "Co", "Co", "Co", "Co", "Co", "Co", "Co", "Co", "Co", "Co", "Co", "Co", "Co", "Co", "Co", "Co", "Co", "Co", "Co", "Co", "Co", "Co", "Co", "Co", "Co", "Co", "Co", "Co", "Co", "Co", "Co", "Co", "Co", "Co", "Co", "Co", "Co", "Co", "Co", "Co", "Co", "Co"], "cell": [[9.8848, 0.0, 0.0], [-4.9424, 8.560488, 0.0], [0.0, 0.0, 12.0507]], "positions": [[-0.0, 0.0, -0.0], [-0.0, 1.426748, 2.00845], [-0.0, 0.0, 4.0169], [-0.0, 1.426748, 6.02535], [-0.0, 0.0, 8.0338], [-0.0, 1.426748, 10.04225], [-1.2356, 2.140122, -0.0], [-1.2356, 3.56687, 2.00845], [-1.2356, 2.140122, 4.0169], [-1.2356, 3.56687, 6.02535], [-1.2356, 2.140122, 8.0338], [-1.2356, 3.56687, 10.04225], [-2.4712, 4.280244, -0.0], [-2.4712, 5.706992, 2.00845], [-2.4712, 4.280244, 4.0169], [-2.4712, 5.706992, 6.02535], [-2.4712, 4.280244, 8.0338], [-2.4712, 5.706992, 10.04225], [-3.7068, 6.420366, -0.0], [-3.7068, 7.847114, 2.00845], [-3.7068, 6.420366, 4.0169], [-3.7068, 7.847114, 6.02535], [-3.7068, 6.420366, 8.0338], [-3.7068, 7.847114, 10.04225], [2.4712, 0.0, -0.0], [2.4712, 1.426748, 2.00845], [2.4712, 0.0, 4.0169], [2.4712, 1.426748, 6.02535], [2.4712, 0.0, 8.0338], [2.4712, 1.426748, 10.04225], [1.2356, 2.140122, -0.0], [1.2356, 3.56687, 2.00845], [1.2356, 2.140122, 4.0169], [1.2356, 3.56687, 6.02535], [1.2356, 2.140122, 8.0338], [1.2356, 3.56687, 10.04225], [-0.0, 4.280244, -0.0], [-0.0, 5.706992, 2.00845], [-0.0, 4.280244, 4.0169], [-0.0, 5.706992, 6.02535], [-0.0, 4.280244, 8.0338], [-0.0, 5.706992, 10.04225], [-1.2356, 6.420366, -0.0], [-1.2356, 7.847114, 2.00845], [-1.2356, 6.420366, 4.0169], [-1.2356, 7.847114, 6.02535], [-1.2356, 6.420366, 8.0338], [-1.2356, 7.847114, 10.04225], [4.9424, 0.0, -0.0], [4.9424, 1.426748, 2.00845], [4.9424, 0.0, 4.0169], [4.9424, 1.426748, 6.02535], [4.9424, 0.0, 8.0338], [4.9424, 1.426748, 10.04225], [3.7068, 2.140122, -0.0], [3.7068, 3.56687, 2.00845], [3.7068, 2.140122, 4.0169], [3.7068, 3.56687, 6.02535], [3.7068, 2.140122, 8.0338], [3.7068, 3.56687, 10.04225], [2.4712, 4.280244, -0.0], [2.4712, 5.706992, 2.00845], [2.4712, 4.280244, 4.0169], [2.4712, 5.706992, 6.02535], [2.4712, 4.280244, 8.0338], [2.4712, 5.706992, 10.04225], [1.2356, 6.420366, -0.0], [1.2356, 7.847114, 2.00845], [1.2356, 6.420366, 4.0169], [1.2356, 7.847114, 6.02535], [1.2356, 6.420366, 8.0338], [1.2356, 7.847114, 10.04225], [7.4136, 0.0, -0.0], [7.4136, 1.426748, 2.00845], [7.4136, 0.0, 4.0169], [7.4136, 1.426748, 6.02535], [7.4136, 0.0, 8.0338], [7.4136, 1.426748, 10.04225], [6.178, 2.140122, -0.0], [6.178, 3.56687, 2.00845], [6.178, 2.140122, 4.0169], [6.178, 3.56687, 6.02535], [6.178, 2.140122, 8.0338], [6.178, 3.56687, 10.04225], [4.9424, 4.280244, -0.0], [4.9424, 5.706992, 2.00845], [4.9424, 4.280244, 4.0169], [4.9424, 5.706992, 6.02535], [4.9424, 4.280244, 8.0338], [4.9424, 5.706992, 10.04225], [3.7068, 6.420366, -0.0], [3.7068, 7.847114, 2.00845], [3.7068, 6.420366, 4.0169], [3.7068, 7.847114, 6.02535], [3.7068, 6.420366, 8.0338], [3.7068, 7.847114, 10.04225]]}}, {"cell": "grain with one Pb", "site": "in place of one Co, 12 neighbours at 2.58–2.60 Å and the next at 3.49", "energy_from_the_grain_eV": 0.0, "dft_version": "0.2.0", "k_mesh": [7, 7, 5], "energy_eV": -499412.8511777513, "stress_GPa": [[-2.9575, -0.0, -0.0], [-0.0, -2.9575, -0.0], [-0.0, -0.0, -3.1406]], "total_site_moment_bohr_magnetons": 177.96, "start_made_by": "relaxation in the learned potential PET-OMat", "start_angstrom": {"symbols": ["Pb", "Co", "Co", "Co", "Co", "Co", "Co", "Co", "Co", "Co", "Co", "Co", "Co", "Co", "Co", "Co", "Co", "Co", "Co", "Co", "Co", "Co", "Co", "Co", "Co", "Co", "Co", "Co", "Co", "Co", "Co", "Co", "Co", "Co", "Co", "Co", "Co", "Co", "Co", "Co", "Co", "Co", "Co", "Co", "Co", "Co", "Co", "Co", "Co", "Co", "Co", "Co", "Co", "Co", "Co", "Co", "Co", "Co", "Co", "Co", "Co", "Co", "Co", "Co", "Co", "Co", "Co", "Co", "Co", "Co", "Co", "Co", "Co", "Co", "Co", "Co", "Co", "Co", "Co", "Co", "Co", "Co", "Co", "Co", "Co", "Co", "Co", "Co", "Co", "Co", "Co", "Co", "Co", "Co", "Co", "Co"], "cell": [[9.8848, 0.0, 0.0], [-4.9424, 8.560488, 0.0], [0.0, 0.0, 12.0507]], "positions": [[0.000944, 0.003896, 0.004883], [0.000944, 1.497338, 2.133621], [0.000944, 0.003896, 4.043252], [0.000944, 1.434724, 6.030233], [0.000944, 0.003896, 8.017214], [0.000944, 1.497338, 9.926845], [-1.288967, 2.242457, 0.004883], [-1.236727, 3.582451, 2.027617], [-1.246499, 2.152116, 4.043736], [-1.233748, 3.577493, 6.030233], [-1.246499, 2.152116, 8.01673], [-1.236727, 3.582451, 10.032849], [-2.464464, 4.287484, 0.004883], [-2.461172, 5.703252, 2.027617], [-2.472551, 4.282815, 4.028607], [-2.463977, 5.708311, 6.030233], [-2.472551, 4.282815, 8.031859], [-2.461172, 5.703252, 10.032849], [-3.647761, 6.328008, 0.004883], [-3.648097, 7.817663, 2.133621], [-3.704765, 6.409957, 4.043736], [-3.702323, 7.84897, 6.030233], [-3.704765, 6.409957, 8.01673], [-3.648097, 7.817663, 9.926845], [2.58455, 0.001712, 0.004883], [2.474211, 1.431838, 2.014778], [2.485078, 0.010104, 4.043736], [2.477239, 1.433586, 6.030233], [2.485078, 0.010104, 8.01673], [2.474211, 1.431838, 10.045689], [1.290855, 2.242457, 0.004883], [1.238615, 3.582451, 2.027617], [1.248387, 2.152116, 4.043736], [1.235636, 3.577493, 6.030233], [1.248387, 2.152116, 8.01673], [1.238615, 3.582451, 10.032849], [0.000944, 4.293855, 0.004883], [0.000944, 5.710888, 2.018666], [0.000944, 4.285381, 4.026825], [0.000944, 5.710888, 6.030233], [0.000944, 4.285381, 8.033641], [0.000944, 5.710888, 10.0418], [-1.226243, 6.419405, 0.004883], [-1.223501, 7.846962, 2.027617], [-1.233582, 6.423642, 4.026825], [-1.229284, 7.846861, 6.030233], [-1.233582, 6.423642, 8.033641], [-1.223501, 7.846962, 10.032849], [4.943344, -0.002792, 0.004883], [4.943344, 1.428189, 2.014883], [4.943344, 0.006546, 4.028607], [4.943344, 1.432262, 6.030233], [4.943344, 0.006546, 8.031859], [4.943344, 1.428189, 10.045583], [3.716571, 2.149114, 0.004883], [3.705618, 3.571994, 2.014883], [3.710087, 2.145371, 4.018327], [3.709145, 3.569958, 6.030233], [3.710087, 2.145371, 8.042139], [3.705618, 3.571994, 10.045583], [2.466352, 4.287484, 0.004883], [2.46306, 5.703252, 2.027617], [2.474439, 4.282815, 4.028607], [2.465865, 5.708311, 6.030233], [2.474439, 4.282815, 8.031859], [2.46306, 5.703252, 10.032849], [1.228131, 6.419405, 0.004883], [1.225389, 7.846962, 2.027617], [1.23547, 6.423642, 4.026825], [1.231172, 7.846861, 6.030233], [1.23547, 6.423642, 8.033641], [1.225389, 7.846962, 10.032849], [7.302138, 0.001712, 0.004883], [7.412477, 1.431838, 2.014778], [7.40161, 0.010104, 4.043736], [7.409449, 1.433586, 6.030233], [7.40161, 0.010104, 8.01673], [7.412477, 1.431838, 10.045689], [6.170117, 2.149114, 0.004883], [6.18107, 3.571994, 2.014883], [6.176601, 2.145371, 4.018327], [6.177543, 3.569958, 6.030233], [6.176601, 2.145371, 8.042139], [6.18107, 3.571994, 10.045583], [4.943344, 4.273948, 0.004883], [4.943344, 5.708502, 2.014778], [4.943344, 4.281434, 4.018327], [4.943344, 5.705005, 6.030233], [4.943344, 4.281434, 8.042139], [4.943344, 5.708502, 10.045689], [3.649649, 6.328008, 0.004883], [3.649986, 7.817663, 2.133621], [3.706653, 6.409957, 4.043736], [3.704211, 7.84897, 6.030233], [3.706653, 6.409957, 8.01673], [3.649986, 7.817663, 9.926845]]}, "relaxed_by_dft_angstrom": {"symbols": ["Pb", "Co", "Co", "Co", "Co", "Co", "Co", "Co", "Co", "Co", "Co", "Co", "Co", "Co", "Co", "Co", "Co", "Co", "Co", "Co", "Co", "Co", "Co", "Co", "Co", "Co", "Co", "Co", "Co", "Co", "Co", "Co", "Co", "Co", "Co", "Co", "Co", "Co", "Co", "Co", "Co", "Co", "Co", "Co", "Co", "Co", "Co", "Co", "Co", "Co", "Co", "Co", "Co", "Co", "Co", "Co", "Co", "Co", "Co", "Co", "Co", "Co", "Co", "Co", "Co", "Co", "Co", "Co", "Co", "Co", "Co", "Co", "Co", "Co", "Co", "Co", "Co", "Co", "Co", "Co", "Co", "Co", "Co", "Co", "Co", "Co", "Co", "Co", "Co", "Co", "Co", "Co", "Co", "Co", "Co", "Co"], "cell": [[9.8848, 0.0, 0.0], [-4.9424, 8.560488, 0.0], [0.0, 0.0, 12.0507]], "positions": [[0.000944, 0.003896, 0.004883], [0.000944, 1.490817, 2.138813], [0.000944, 0.003896, 4.062735], [0.000944, 1.443831, 6.030233], [0.000944, 0.003896, 7.997731], [0.000944, 1.490817, 9.921653], [-1.283333, 2.245373, 0.004883], [-1.237528, 3.588022, 2.02406], [-1.248761, 2.151843, 4.03777], [-1.232973, 3.580252, 6.030233], [-1.248761, 2.151843, 8.022696], [-1.237528, 3.588022, 10.036406], [-2.470793, 4.28383, 0.004883], [-2.456748, 5.699774, 2.02406], [-2.473273, 4.282398, 4.029199], [-2.461199, 5.707603, 6.030233], [-2.473273, 4.282398, 8.031267], [-2.456748, 5.699774, 10.036406], [-3.642419, 6.33143, 0.004883], [-3.653745, 7.820924, 2.138813], [-3.706132, 6.408134, 4.03777], [-3.694436, 7.844417, 6.030233], [-3.706132, 6.408134, 8.022696], [-3.653745, 7.820924, 9.921653], [2.584258, -0.004626, 0.004883], [2.476985, 1.433439, 2.013288], [2.485973, 0.012199, 4.03777], [2.47704, 1.433471, 6.030233], [2.485973, 0.012199, 8.022696], [2.476985, 1.433439, 10.047178], [1.285221, 2.245373, 0.004883], [1.239416, 3.588022, 2.02406], [1.250649, 2.151843, 4.03777], [1.234861, 3.580252, 6.030233], [1.250649, 2.151843, 8.022696], [1.239416, 3.588022, 10.036406], [0.000944, 4.312146, 0.004883], [0.000944, 5.710888, 2.032396], [0.000944, 4.28378, 4.033653], [0.000944, 5.710888, 6.030233], [0.000944, 4.28378, 8.026813], [0.000944, 5.710888, 10.02807], [-1.210402, 6.410259, 0.004883], [-1.218276, 7.84487, 2.02406], [-1.234968, 6.424442, 4.033653], [-1.227283, 7.84481, 6.030233], [-1.234968, 6.424442, 8.026813], [-1.218276, 7.84487, 10.036406], [4.943344, 0.004517, 0.004883], [4.943344, 1.429623, 2.015055], [4.943344, 0.00738, 4.029199], [4.943344, 1.430363, 6.030233], [4.943344, 0.00738, 8.031267], [4.943344, 1.429623, 10.045411], [3.721978, 2.152236, 0.004883], [3.70686, 3.571277, 2.015055], [3.711769, 2.146342, 4.017022], [3.7075, 3.570907, 6.030233], [3.711769, 2.146342, 8.043444], [3.70686, 3.571277, 10.045411], [2.472681, 4.28383, 0.004883], [2.458636, 5.699774, 2.02406], [2.475161, 4.282398, 4.029199], [2.463087, 5.707603, 6.030233], [2.475161, 4.282398, 8.031267], [2.458636, 5.699774, 10.036406], [1.21229, 6.410259, 0.004883], [1.220165, 7.84487, 2.02406], [1.236856, 6.424442, 4.033653], [1.229171, 7.84481, 6.030233], [1.236856, 6.424442, 8.026813], [1.220165, 7.84487, 10.036406], [7.30243, -0.004626, 0.004883], [7.409703, 1.433439, 2.013288], [7.400715, 0.012199, 4.03777], [7.409648, 1.433471, 6.030233], [7.400715, 0.012199, 8.022696], [7.409703, 1.433439, 10.047178], [6.16471, 2.152236, 0.004883], [6.179828, 3.571277, 2.015055], [6.174919, 2.146342, 4.017022], [6.179188, 3.570907, 6.030233], [6.174919, 2.146342, 8.043444], [6.179828, 3.571277, 10.045411], [4.943344, 4.267704, 0.004883], [4.943344, 5.705299, 2.013288], [4.943344, 4.279493, 4.017022], [4.943344, 5.705235, 6.030233], [4.943344, 4.279493, 8.043444], [4.943344, 5.705299, 10.047178], [3.644307, 6.33143, 0.004883], [3.655633, 7.820924, 2.138813], [3.70802, 6.408134, 4.03777], [3.696324, 7.844417, 6.030233], [3.70802, 6.408134, 8.022696], [3.655633, 7.820924, 9.921653]]}}, {"cell": "clean (11-22) twin boundary", "dft_version": "0.2.0", "k_mesh": [5, 5, 2], "energy_eV": -410519.5424346271, "stress_GPa": [[1.3604, -0.0, -0.0], [-0.0, 0.4799, -0.1752], [-0.0, -0.1752, 0.0908]], "total_site_moment_bohr_magnetons": 152.52, "start_made_by": "relaxation in the learned potential PET-OMat", "start_angstrom": {"symbols": ["Co", "Co", "Co", "Co", "Co", "Co", "Co", "Co", "Co", "Co", "Co", "Co", "Co", "Co", "Co", "Co", "Co", "Co", "Co", "Co", "Co", "Co", "Co", "Co", "Co", "Co", "Co", "Co", "Co", "Co", "Co", "Co", "Co", "Co", "Co", "Co", "Co", "Co", "Co", "Co", "Co", "Co", "Co", "Co", "Co", "Co", "Co", "Co", "Co", "Co", "Co", "Co", "Co", "Co", "Co", "Co", "Co", "Co", "Co", "Co", "Co", "Co", "Co", "Co", "Co", "Co", "Co", "Co", "Co", "Co", "Co", "Co", "Co", "Co", "Co", "Co", "Co", "Co", "Co", "Co"], "cell": [[4.280244, 4.716176, -0.0], [-4.280244, 4.716176, -0.0], [0.0, 0.786029, 21.322806]], "positions": [[0.723944, 2.575243, 16.57412], [1.429356, 4.933331, 16.57412], [-1.423323, 6.639956, 17.659697], [-0.703622, 8.998044, 17.659697], [-3.556902, 5.983425, 18.693677], [1.429957, 3.625337, 18.693677], [2.86173, 5.321001, 19.757704], [-0.70843, 7.679089, 19.757704], [0.722395, 4.665199, 20.803039], [-2.849339, 7.023287, 20.803039], [2.862517, 3.218918, 0.538792], [-0.709217, 5.577006, 0.538792], [0.721608, 2.563116, 1.584127], [-2.848552, 4.921204, 1.584127], [-1.41678, 6.616868, 2.648154], [3.570079, 4.25878, 2.648154], [0.716799, 1.244161, 3.682134], [1.4365, 3.602249, 3.682134], [-1.416178, 5.308874, 4.767712], [-0.710766, 7.666962, 4.767712], [3.580911, 5.60091, 15.579038], [-1.427612, 7.958998, 15.579038], [0.703545, 3.863299, 14.423604], [-2.830489, 6.221387, 14.423604], [-1.425213, 7.945922, 13.262714], [-0.701731, 5.587834, 13.262714], [0.724181, 2.568097, 12.275909], [1.429119, 4.926185, 12.275909], [-1.421159, 6.626844, 11.177672], [-0.705785, 8.984932, 11.177672], [0.718963, 1.257273, 10.164159], [1.434337, 3.615361, 10.164159], [-1.415941, 5.31602, 9.065922], [-0.711003, 7.674108, 9.065922], [0.714909, 4.65437, 8.079118], [1.438391, 2.296283, 8.079118], [2.843667, 4.020818, 6.918227], [-0.690367, 6.378906, 6.918227], [1.440789, 2.283207, 5.762793], [-3.567734, 4.641295, 5.762793], [0.723944, 7.291419, 16.57412], [-2.850888, 4.933331, 16.57412], [2.856921, 6.639956, 17.659697], [-0.703622, 4.281868, 17.659697], [0.723342, 5.983425, 18.693677], [1.429957, 8.341513, 18.693677], [-1.418514, 5.321001, 19.757704], [-0.70843, 2.962913, 19.757704], [0.722395, 9.381375, 20.803039], [1.430905, 7.023287, 20.803039], [-1.417727, 3.218918, 0.538792], [-0.709217, 0.86083, 0.538792], [0.721608, 7.279292, 1.584127], [1.431692, 4.921204, 1.584127], [-1.41678, 1.900692, 2.648154], [-0.710165, 4.25878, 2.648154], [0.716799, 5.960337, 3.682134], [-2.843743, 3.602249, 3.682134], [2.864065, 5.308874, 4.767712], [-0.710766, 2.950786, 4.767712], [-0.699333, 5.60091, 15.579038], [-1.427612, 3.242822, 15.579038], [0.703545, 8.579475, 14.423604], [1.449755, 6.221387, 14.423604], [-1.425213, 3.229747, 13.262714], [3.578513, 5.587834, 13.262714], [0.724181, 7.284273, 12.275909], [-2.851125, 4.926185, 12.275909], [2.859085, 6.626844, 11.177672], [-0.705785, 4.268756, 11.177672], [0.718963, 5.973449, 10.164159], [-2.845907, 3.615361, 10.164159], [2.864303, 5.31602, 9.065922], [-0.711003, 2.957932, 9.065922], [-3.565335, 4.65437, 8.079118], [1.438391, 7.012458, 8.079118], [-1.436577, 4.020818, 6.918227], [-0.690367, 1.66273, 6.918227], [1.440789, 6.999383, 5.762793], [0.71251, 4.641295, 5.762793]]}, "relaxed_by_dft_angstrom": {"symbols": ["Co", "Co", "Co", "Co", "Co", "Co", "Co", "Co", "Co", "Co", "Co", "Co", "Co", "Co", "Co", "Co", "Co", "Co", "Co", "Co", "Co", "Co", "Co", "Co", "Co", "Co", "Co", "Co", "Co", "Co", "Co", "Co", "Co", "Co", "Co", "Co", "Co", "Co", "Co", "Co", "Co", "Co", "Co", "Co", "Co", "Co", "Co", "Co", "Co", "Co", "Co", "Co", "Co", "Co", "Co", "Co", "Co", "Co", "Co", "Co", "Co", "Co", "Co", "Co", "Co", "Co", "Co", "Co", "Co", "Co", "Co", "Co", "Co", "Co", "Co", "Co", "Co", "Co", "Co", "Co"], "cell": [[4.280244, 4.716176, 0.0], [-4.280244, 4.716176, 0.0], [0.0, 0.786029, 21.322806]], "positions": [[0.732962, 2.529974, 16.562484], [1.420337, 4.888062, 16.562484], [-1.426936, 6.599823, 17.658093], [-0.700009, 8.957911, 17.658093], [-3.56011, 5.962594, 18.68955], [1.433165, 3.604506, 18.68955], [2.861705, 5.31477, 19.758347], [-0.708406, 7.672858, 19.758347], [0.724321, 4.660887, 20.80102], [-2.851266, 7.018975, 20.80102], [2.864443, 3.22323, 0.540811], [-0.711144, 5.581318, 0.540811], [0.721583, 2.569347, 1.583484], [-2.848528, 4.927435, 1.583484], [-1.419988, 6.637699, 2.652281], [3.573287, 4.279611, 2.652281], [0.713186, 1.284294, 3.683738], [1.440113, 3.642382, 3.683738], [-1.40716, 5.354143, 4.779347], [-0.719785, 7.712231, 4.779347], [3.563577, 5.572901, 15.574572], [-1.410278, 7.930989, 15.574572], [0.697778, 3.814383, 14.421093], [-2.824722, 6.172471, 14.421093], [-1.410593, 7.943969, 13.262418], [-0.716351, 5.585881, 13.262418], [0.733114, 2.537089, 12.284213], [1.420186, 4.895177, 12.284213], [-1.429402, 6.611504, 11.176826], [-0.697543, 8.969592, 11.176826], [0.71072, 1.272613, 10.165005], [1.442579, 3.630701, 10.165005], [-1.407008, 5.347028, 9.057618], [-0.719936, 7.705116, 9.057618], [0.729529, 4.656324, 8.079413], [1.423771, 2.298236, 8.079413], [2.8379, 4.069734, 6.920738], [-0.6846, 6.427822, 6.920738], [1.423455, 2.311216, 5.76726], [-3.5504, 4.669304, 5.76726], [0.732962, 7.24615, 16.562484], [-2.859907, 4.888062, 16.562484], [2.853308, 6.599823, 17.658093], [-0.700009, 4.241735, 17.658093], [0.720134, 5.962594, 18.68955], [1.433165, 8.320682, 18.68955], [-1.418539, 5.31477, 19.758347], [-0.708406, 2.956682, 19.758347], [0.724321, 9.377063, 20.80102], [1.428978, 7.018975, 20.80102], [-1.415801, 3.22323, 0.540811], [-0.711144, 0.865142, 0.540811], [0.721583, 7.285523, 1.583484], [1.431716, 4.927435, 1.583484], [-1.419988, 1.921523, 2.652281], [-0.706957, 4.279611, 2.652281], [0.713186, 6.00047, 3.683738], [-2.840131, 3.642382, 3.683738], [2.873084, 5.354143, 4.779347], [-0.719785, 2.996055, 4.779347], [-0.716667, 5.572901, 15.574572], [-1.410278, 3.214813, 15.574572], [0.697778, 8.530559, 14.421093], [1.455522, 6.172471, 14.421093], [-1.410593, 3.227793, 13.262418], [3.563893, 5.585881, 13.262418], [0.733114, 7.253265, 12.284213], [-2.860058, 4.895177, 12.284213], [2.850842, 6.611504, 11.176826], [-0.697543, 4.253416, 11.176826], [0.71072, 5.988789, 10.165005], [-2.837665, 3.630701, 10.165005], [2.873236, 5.347028, 9.057618], [-0.719936, 2.98894, 9.057618], [-3.550715, 4.656324, 8.079413], [1.423771, 7.014412, 8.079413], [-1.442344, 4.069734, 6.920738], [-0.6846, 1.711646, 6.920738], [1.423455, 7.027392, 5.76726], [0.729844, 4.669304, 5.76726]]}}, {"cell": "(11-22) twin boundary with one Pb", "site": "in place of one Co, 0.2 Å from site 1, with like sites only 2.31 Å apart, 11 neighbours at 2.52–2.73 Å and the next at 3.02", "energy_from_the_grain_eV": -0.618, "dft_version": "0.2.0", "k_mesh": [5, 5, 2], "energy_eV": -417306.69852720725, "stress_GPa": [[-2.446, -0.2848, 0.0098], [-0.2848, -2.9363, -0.0029], [0.0098, -0.0029, -4.1742]], "total_site_moment_bohr_magnetons": 150.26, "start_made_by": "relaxation in the learned potential PET-OMat", "start_angstrom": {"symbols": ["Co", "Co", "Co", "Co", "Co", "Co", "Co", "Co", "Co", "Co", "Co", "Co", "Co", "Co", "Co", "Co", "Co", "Co", "Co", "Co", "Co", "Co", "Co", "Co", "Co", "Co", "Co", "Co", "Co", "Co", "Co", "Co", "Co", "Co", "Co", "Co", "Co", "Co", "Co", "Co", "Co", "Co", "Co", "Co", "Co", "Co", "Co", "Co", "Co", "Co", "Co", "Co", "Co", "Co", "Co", "Co", "Co", "Co", "Co", "Co", "Co", "Co", "Co", "Co", "Co", "Co", "Co", "Co", "Co", "Co", "Co", "Co", "Co", "Co", "Co", "Co", "Co", "Co", "Co", "Pb"], "cell": [[4.280244, 4.716176, 0.0], [-4.280244, 4.716176, 0.0], [0.0, 0.786029, 21.322806]], "positions": [[0.738958, 2.518237, 16.568471], [1.43091, 4.87769, 16.567745], [-1.419431, 6.582161, 17.657975], [-0.688673, 8.940632, 17.656012], [-3.552463, 5.943504, 18.6775], [1.445924, 3.586174, 18.676188], [2.870085, 5.292562, 19.738322], [-0.694074, 7.652167, 19.738623], [0.735203, 4.637583, 20.768912], [-2.835641, 6.994586, 20.768175], [2.874226, 3.195267, 0.503075], [-0.696052, 5.551888, 0.501955], [0.731482, 2.535712, 1.526758], [-2.832402, 4.895544, 1.53689], [-1.400167, 6.603348, 2.596478], [3.582931, 4.245862, 2.601018], [0.722237, 1.252044, 3.624513], [1.469399, 3.555776, 3.571377], [-1.474405, 5.312352, 4.685046], [-0.732056, 7.66732, 4.753512], [3.5686, 5.557986, 15.591836], [-1.402275, 7.913927, 15.59078], [0.700457, 3.829073, 14.449103], [-2.817601, 6.185068, 14.445762], [-1.414926, 7.989883, 13.294223], [-0.707959, 5.631028, 13.292458], [0.727802, 2.573732, 12.335103], [1.421816, 4.936734, 12.332709], [-1.432409, 6.651187, 11.235725], [-0.694746, 9.020304, 11.226551], [0.700653, 1.323141, 10.21057], [1.449814, 3.656867, 10.254324], [-1.430942, 5.408892, 9.125626], [-0.721077, 7.753155, 9.132517], [0.705314, 4.699288, 8.323338], [1.407528, 2.36168, 8.117731], [2.966032, 4.053379, 7.014458], [-0.723393, 6.496809, 7.01213], [1.456952, 2.141848, 5.774588], [-3.586157, 4.650115, 5.740176], [0.738657, 7.235339, 16.568739], [-2.848849, 4.877178, 16.567766], [2.860565, 6.582458, 17.658195], [-0.688399, 4.224379, 17.655697], [0.727865, 5.944438, 18.677595], [1.446353, 8.30247, 18.676958], [-1.409051, 5.292599, 19.737849], [-0.694028, 2.934889, 19.73838], [0.733793, 9.356317, 20.767228], [1.44402, 6.996541, 20.770049], [-1.403506, 3.199308, 0.500898], [-0.697176, 0.833672, 0.501635], [0.732989, 7.258085, 1.531747], [1.44274, 4.896118, 1.534563], [-1.415046, 1.895913, 2.582081], [-0.692012, 4.249099, 2.603134], [0.724651, 6.027266, 3.579629], [-2.848499, 3.620812, 3.622613], [2.956989, 5.347234, 4.688558], [-0.754103, 2.892127, 4.683778], [-0.711746, 5.558025, 15.590021], [-1.402117, 3.197613, 15.590509], [0.699836, 8.547525, 14.446859], [1.460587, 6.189406, 14.447055], [-1.413703, 3.278635, 13.293042], [3.569025, 5.631627, 13.296575], [0.732366, 7.3045, 12.331361], [-2.856994, 4.937338, 12.318027], [2.845894, 6.660352, 11.226744], [-0.696317, 4.291615, 11.216394], [0.710705, 6.051056, 10.245281], [-2.845276, 3.680776, 10.20134], [2.865821, 5.394837, 9.107856], [-0.750553, 3.011317, 9.102232], [-3.556102, 4.732205, 8.113326], [1.395035, 7.061054, 8.115681], [-1.548471, 4.119956, 7.019539], [-0.703173, 1.740265, 6.930273], [1.447417, 7.162112, 5.765015], [0.77339, 4.641321, 5.842543]]}, "relaxed_by_dft_angstrom": {"symbols": ["Co", "Co", "Co", "Co", "Co", "Co", "Co", "Co", "Co", "Co", "Co", "Co", "Co", "Co", "Co", "Co", "Co", "Co", "Co", "Co", "Co", "Co", "Co", "Co", "Co", "Co", "Co", "Co", "Co", "Co", "Co", "Co", "Co", "Co", "Co", "Co", "Co", "Co", "Co", "Co", "Co", "Co", "Co", "Co", "Co", "Co", "Co", "Co", "Co", "Co", "Co", "Co", "Co", "Co", "Co", "Co", "Co", "Co", "Co", "Co", "Co", "Co", "Co", "Co", "Co", "Co", "Co", "Co", "Co", "Co", "Co", "Co", "Co", "Co", "Co", "Co", "Co", "Co", "Co", "Pb"], "cell": [[4.280244, 4.716176, 0.0], [-4.280244, 4.716176, 0.0], [0.0, 0.786029, 21.322806]], "positions": [[0.752608, 2.419393, 16.57998], [1.434795, 4.769418, 16.577967], [-1.409699, 6.478588, 17.661395], [-0.690659, 8.816223, 17.652543], [-3.552432, 5.84505, 18.685713], [1.447748, 3.462754, 18.677445], [2.865764, 5.192272, 19.735517], [-0.690193, 7.529685, 19.732158], [0.729255, 4.551503, 20.775306], [-2.831223, 6.880329, 20.763221], [2.867803, 3.121988, 0.504471], [-0.69675, 5.442017, 0.483319], [0.729107, 2.467463, 1.529205], [-2.839792, 4.800875, 1.528859], [-1.405457, 6.532675, 2.583946], [3.570852, 4.160942, 2.600721], [0.731499, 1.168333, 3.60879], [1.44742, 3.455988, 3.575474], [-1.457556, 5.199669, 4.655878], [-0.754735, 7.551752, 4.708982], [3.544338, 5.379953, 15.584106], [-1.359475, 7.741579, 15.582704], [0.752388, 3.850352, 14.471151], [-2.841336, 6.200018, 14.456901], [-1.383432, 8.240948, 13.322168], [-0.715195, 5.883378, 13.322951], [0.74932, 2.765046, 12.323467], [1.410561, 5.122483, 12.325042], [-1.404307, 6.851773, 11.25289], [-0.702374, 9.220282, 11.243012], [0.693185, 1.518644, 10.205091], [1.457752, 3.817003, 10.263596], [-1.446754, 5.590251, 9.161467], [-0.712224, 7.914265, 9.17046], [0.652084, 4.912624, 8.397738], [1.415014, 2.565574, 8.124952], [3.098204, 4.063845, 7.014935], [-0.747685, 6.507761, 6.993696], [1.439849, 1.99351, 5.810188], [-3.622957, 4.555223, 5.686288], [0.749955, 7.139179, 16.586167], [-2.847167, 4.76693, 16.581736], [2.871066, 6.480368, 17.660411], [-0.688809, 4.098492, 17.649938], [0.728472, 5.844787, 18.689047], [1.449238, 8.178241, 18.679799], [-1.413266, 5.191413, 19.733677], [-0.689067, 2.811617, 19.731742], [0.727911, 9.26898, 20.770131], [1.449042, 6.880573, 20.765378], [-1.415399, 3.115305, 0.500085], [-0.696075, 0.722694, 0.49081], [0.719762, 7.18149, 1.528483], [1.439148, 4.809239, 1.531609], [-1.41144, 1.827935, 2.575865], [-0.696412, 4.158736, 2.574447], [0.724786, 5.93725, 3.609629], [-2.861805, 3.513247, 3.589319], [2.926817, 5.280475, 4.689108], [-0.73989, 2.813526, 4.654822], [-0.737649, 5.375348, 15.581409], [-1.363307, 3.025557, 15.583543], [0.744764, 8.576463, 14.463485], [1.424444, 6.220635, 14.461857], [-1.372212, 3.552362, 13.32451], [3.545909, 5.895445, 13.332528], [0.769525, 7.516495, 12.317636], [-2.866314, 5.143255, 12.290832], [2.876415, 6.865874, 11.223818], [-0.705191, 4.478669, 11.194616], [0.739022, 6.251703, 10.265248], [-2.851846, 3.866499, 10.185333], [2.865232, 5.53724, 9.099039], [-0.769034, 3.137765, 9.060641], [-3.52836, 4.993534, 8.068812], [1.347034, 7.235647, 8.102777], [-1.5951, 4.20081, 6.993985], [-0.770665, 1.791467, 6.939304], [1.442648, 7.086223, 5.741922], [0.775555, 4.519383, 5.907824]]}}, {"cell": "(11-22) twin boundary with one Pb", "site": "in place of one Co, 0.1 Å from site 3, with like sites only 2.48 Å apart, 12 neighbours at 2.61–2.69 Å and the next at 3.39", "energy_from_the_grain_eV": -0.588, "dft_version": "0.2.0", "k_mesh": [5, 5, 2], "energy_eV": -417306.7333459909, "stress_GPa": [[-2.0841, -0.1901, -0.0131], [-0.1901, -2.5139, -0.0261], [-0.0131, -0.0261, -3.2567]], "total_site_moment_bohr_magnetons": 149.38, "start_made_by": "relaxation in the learned potential PET-OMat", "start_angstrom": {"symbols": ["Co", "Co", "Co", "Co", "Co", "Co", "Co", "Co", "Co", "Co", "Co", "Co", "Co", "Co", "Co", "Co", "Co", "Co", "Co", "Co", "Co", "Co", "Co", "Co", "Co", "Co", "Co", "Co", "Co", "Co", "Co", "Co", "Co", "Co", "Co", "Co", "Co", "Co", "Co", "Co", "Co", "Co", "Co", "Co", "Co", "Co", "Co", "Co", "Co", "Co", "Co", "Co", "Co", "Co", "Co", "Co", "Co", "Co", "Co", "Co", "Co", "Co", "Co", "Pb", "Co", "Co", "Co", "Co", "Co", "Co", "Co", "Co", "Co", "Co", "Co", "Co", "Co", "Co", "Co", "Co"], "cell": [[4.280244, 4.716176, 0.0], [-4.280244, 4.716176, 0.0], [0.0, 0.786029, 21.322806]], "positions": [[0.761383, 2.53215, 16.620082], [1.42951, 4.839911, 16.699621], [-1.422986, 6.601909, 17.711189], [-0.703279, 8.960504, 17.71848], [-3.561491, 5.965184, 18.739786], [1.436599, 3.600213, 18.75025], [2.86021, 5.319257, 19.801859], [-0.704481, 7.675422, 19.803131], [0.721559, 4.65936, 20.839352], [-2.848399, 7.015437, 20.842086], [2.861788, 3.222738, 0.568297], [-0.708118, 5.581159, 0.569832], [0.718422, 2.569084, 1.604424], [-2.845852, 4.926989, 1.603883], [-1.422909, 6.636804, 2.664996], [3.575196, 4.278855, 2.664104], [0.709861, 1.282031, 3.688042], [1.44293, 3.640971, 3.687417], [-1.409079, 5.352975, 4.776546], [-0.717856, 7.711746, 4.775681], [3.679038, 5.55237, 15.652739], [-1.391551, 7.940518, 15.594595], [0.624036, 3.644158, 14.426253], [-2.795188, 6.174491, 14.424691], [-1.3933, 7.963265, 13.254097], [-0.79771, 5.574329, 13.205954], [0.760862, 2.547267, 12.237108], [1.429864, 4.854371, 12.157359], [-1.425838, 6.623005, 11.134871], [-0.700166, 8.980603, 11.127605], [0.708683, 1.283511, 10.126425], [1.445568, 3.633834, 10.114227], [-1.405979, 5.360803, 9.024561], [-0.716993, 7.716499, 9.023197], [0.727428, 4.66258, 8.051668], [1.424952, 2.302531, 8.048302], [2.835175, 4.072792, 6.903162], [-0.682172, 6.431071, 6.901042], [1.425657, 2.30771, 5.752938], [-3.552204, 4.664984, 5.755745], [0.703437, 7.297775, 16.685154], [-2.845279, 4.888998, 16.626888], [2.861229, 6.600754, 17.697422], [-0.689101, 4.238443, 17.725073], [0.723737, 5.969014, 18.749061], [1.440468, 8.324691, 18.750554], [-1.418062, 5.320291, 19.802036], [-0.707923, 2.954254, 19.801365], [0.721879, 9.378123, 20.838386], [1.431484, 7.019079, 20.841951], [-1.418281, 3.223238, 0.568665], [-0.708735, 0.864957, 0.569756], [0.718379, 7.285641, 1.604581], [1.434565, 4.92649, 1.603987], [-1.42302, 1.920645, 2.664983], [-0.704963, 4.27884, 2.664515], [0.709842, 5.998253, 3.687159], [-2.837576, 3.641483, 3.687333], [2.87179, 5.352268, 4.776504], [-0.717862, 2.995995, 4.775827], [-0.801892, 5.55017, 15.639931], [-1.369289, 3.263707, 15.658123], [0.73413, 8.637203, 14.425119], [1.472474, 6.109627, 14.427221], [-1.371498, 3.287895, 13.189996], [3.679313, 5.575752, 13.195106], [0.703204, 7.312901, 12.172346], [-2.845012, 4.904083, 12.229224], [2.857598, 6.621208, 11.150209], [-0.686787, 4.258748, 11.120805], [0.714545, 6.003136, 10.116239], [-2.830309, 3.642624, 10.113389], [2.871282, 5.360161, 9.025007], [-0.720239, 2.994448, 9.024816], [-3.552591, 4.667439, 8.053356], [1.423057, 7.023094, 8.046964], [-1.445192, 4.073349, 6.90311], [-0.683054, 1.714532, 6.901231], [1.426339, 7.023412, 5.751174], [0.727787, 4.666176, 5.754857]]}, "relaxed_by_dft_angstrom": {"symbols": ["Co", "Co", "Co", "Co", "Co", "Co", "Co", "Co", "Co", "Co", "Co", "Co", "Co", "Co", "Co", "Co", "Co", "Co", "Co", "Co", "Co", "Co", "Co", "Co", "Co", "Co", "Co", "Co", "Co", "Co", "Co", "Co", "Co", "Co", "Co", "Co", "Co", "Co", "Co", "Co", "Co", "Co", "Co", "Co", "Co", "Co", "Co", "Co", "Co", "Co", "Co", "Co", "Co", "Co", "Co", "Co", "Co", "Co", "Co", "Co", "Co", "Co", "Co", "Pb", "Co", "Co", "Co", "Co", "Co", "Co", "Co", "Co", "Co", "Co", "Co", "Co", "Co", "Co", "Co", "Co"], "cell": [[4.280244, 4.716176, 0.0], [-4.280244, 4.716176, 0.0], [0.0, 0.786029, 21.322806]], "positions": [[0.759823, 2.537277, 16.647219], [1.437648, 4.835979, 16.712109], [-1.413458, 6.598019, 17.714468], [-0.705917, 8.952645, 17.724456], [-3.559758, 5.958562, 18.746476], [1.439631, 3.581805, 18.766357], [2.860011, 5.314686, 19.812733], [-0.704762, 7.658598, 19.806916], [0.717427, 4.659065, 20.846135], [-2.84846, 7.005916, 20.850224], [2.854874, 3.221626, 0.572833], [-0.70679, 5.580284, 0.577518], [0.711342, 2.57173, 1.607801], [-2.844508, 4.926552, 1.608239], [-1.432207, 6.637879, 2.666498], [3.577028, 4.275431, 2.663434], [0.699636, 1.292156, 3.68902], [1.443269, 3.64998, 3.688985], [-1.417409, 5.364744, 4.777641], [-0.719971, 7.721864, 4.776573], [3.702727, 5.558722, 15.648764], [-1.385459, 7.947486, 15.602571], [0.629302, 3.590948, 14.431482], [-2.743289, 6.172474, 14.429491], [-1.389468, 7.986406, 13.247798], [-0.769407, 5.563667, 13.191436], [0.761451, 2.564647, 12.213525], [1.435892, 4.863844, 12.142324], [-1.417625, 6.625289, 11.124947], [-0.704822, 8.976746, 11.120597], [0.709441, 1.282004, 10.123047], [1.446689, 3.623238, 10.095491], [-1.405014, 5.3569, 9.01461], [-0.723892, 7.707367, 9.012477], [0.724577, 4.65369, 8.043685], [1.421652, 2.282774, 8.041111], [2.826177, 4.079878, 6.896408], [-0.681586, 6.44111, 6.893795], [1.42287, 2.322325, 5.744983], [-3.559714, 4.677638, 5.751526], [0.699999, 7.309051, 16.705862], [-2.849116, 4.895169, 16.650762], [2.862142, 6.600984, 17.712991], [-0.701115, 4.222974, 17.743353], [0.725431, 5.952119, 18.756709], [1.436548, 8.305874, 18.759462], [-1.419673, 5.316147, 19.809623], [-0.705985, 2.940563, 19.811759], [0.715343, 9.378236, 20.847772], [1.431971, 7.010714, 20.847623], [-1.424125, 3.225353, 0.573564], [-0.708887, 0.860818, 0.576725], [0.71243, 7.290163, 1.6074], [1.434653, 4.925332, 1.605163], [-1.432785, 1.921984, 2.665735], [-0.703381, 4.275322, 2.665096], [0.700572, 6.008571, 3.687459], [-2.837382, 3.650545, 3.690034], [2.86486, 5.362257, 4.776066], [-0.721122, 3.006655, 4.778711], [-0.771974, 5.517157, 15.642208], [-1.391765, 3.263852, 15.656788], [0.779067, 8.662776, 14.427196], [1.46562, 6.115012, 14.427664], [-1.389978, 3.304364, 13.201547], [3.706755, 5.593052, 13.200754], [0.699204, 7.337715, 12.156185], [-2.848338, 4.92009, 12.206535], [2.85824, 6.626725, 11.136727], [-0.699297, 4.245495, 11.100844], [0.71449, 5.99254, 10.109313], [-2.835584, 3.630437, 10.102859], [2.869742, 5.360281, 9.013169], [-0.720167, 2.987583, 9.007834], [-3.562223, 4.662106, 8.050424], [1.420548, 7.012571, 8.044131], [-1.455691, 4.084415, 6.89822], [-0.686633, 1.720522, 6.893956], [1.424069, 7.03442, 5.745106], [0.718631, 4.680388, 5.745989]]}}, {"cell": "(11-22) twin boundary with one Pb", "site": "in place of one Co, 0.1 Å from site 2, with like sites only 2.46 Å apart, 12 neighbours at 2.55–2.74 Å and the next at 3.40", "energy_from_the_grain_eV": -0.396, "dft_version": "0.2.0", "k_mesh": [5, 5, 2], "energy_eV": -417306.4579320987, "stress_GPa": [[-1.749, 0.1665, 0.0656], [0.1665, -3.3065, -0.0556], [0.0656, -0.0556, -4.3972]], "total_site_moment_bohr_magnetons": 150.33, "start_made_by": "relaxation in the learned potential PET-OMat", "start_angstrom": {"symbols": ["Co", "Co", "Co", "Co", "Co", "Co", "Co", "Co", "Co", "Co", "Co", "Co", "Co", "Co", "Co", "Co", "Co", "Co", "Co", "Pb", "Co", "Co", "Co", "Co", "Co", "Co", "Co", "Co", "Co", "Co", "Co", "Co", "Co", "Co", "Co", "Co", "Co", "Co", "Co", "Co", "Co", "Co", "Co", "Co", "Co", "Co", "Co", "Co", "Co", "Co", "Co", "Co", "Co", "Co", "Co", "Co", "Co", "Co", "Co", "Co", "Co", "Co", "Co", "Co", "Co", "Co", "Co", "Co", "Co", "Co", "Co", "Co", "Co", "Co", "Co", "Co", "Co", "Co", "Co", "Co"], "cell": [[4.280244, 4.716176, 0.0], [-4.280244, 4.716176, 0.0], [0.0, 0.786029, 21.322806]], "positions": [[0.730146, 2.541809, 16.561042], [1.421697, 4.900813, 16.559955], [-1.430041, 6.61544, 17.646894], [-0.696078, 8.975814, 17.644887], [-3.561844, 5.979658, 18.672502], [1.438137, 3.622038, 18.66941], [2.861286, 5.335045, 19.730908], [-0.703133, 7.692891, 19.726297], [0.727388, 4.675859, 20.765463], [-2.843234, 7.038684, 20.764413], [2.871483, 3.242036, 0.49214], [-0.698089, 5.599865, 0.484146], [0.730377, 2.590189, 1.5376], [-2.846442, 4.95117, 1.530599], [-1.429729, 6.612874, 2.529051], [3.585397, 4.361499, 2.535359], [0.742563, 1.320532, 3.660559], [1.377049, 3.690691, 3.60878], [-1.404368, 5.274963, 4.760876], [-0.703412, 7.747647, 4.823062], [3.566607, 5.59101, 15.580557], [-1.417389, 7.947506, 15.581782], [0.693085, 3.801119, 14.434218], [-2.826864, 6.15894, 14.434189], [-1.413354, 7.901131, 13.285487], [-0.722598, 5.54376, 13.284701], [0.727869, 2.498751, 12.315256], [1.418189, 4.857751, 12.314278], [-1.436032, 6.567786, 11.214986], [-0.701334, 8.925348, 11.217682], [0.701605, 1.222328, 10.212743], [1.438633, 3.584149, 10.206804], [-1.418165, 5.295131, 9.121275], [-0.725519, 7.663564, 9.11509], [0.720524, 4.602637, 8.127991], [1.416651, 2.23181, 8.151013], [2.777158, 4.124454, 7.072259], [-0.715696, 6.35493, 7.065252], [1.2897, 2.408106, 5.857688], [-3.419872, 4.841939, 5.86374], [0.73015, 7.257754, 16.561241], [-2.858386, 4.900853, 16.560008], [2.849984, 6.615889, 17.647808], [-0.69607, 4.258722, 17.645287], [0.718392, 5.978564, 18.672583], [1.436871, 8.338399, 18.669394], [-1.419809, 5.331449, 19.730062], [-0.702202, 2.980083, 19.726796], [0.725473, 9.394354, 20.767909], [1.434414, 7.044438, 20.764738], [-1.4132, 3.243957, 0.501827], [-0.703773, 0.89288, 0.491582], [0.731925, 7.310313, 1.547574], [1.448314, 4.955292, 1.51977], [-1.389923, 1.957598, 2.607147], [-0.688147, 4.313323, 2.600746], [0.792811, 5.971825, 3.599977], [-2.75364, 3.695364, 3.61109], [2.890601, 5.501134, 4.779297], [-0.690556, 3.039306, 4.754214], [-0.713576, 5.590873, 15.580207], [-1.417306, 3.231063, 15.582229], [0.693226, 8.516611, 14.434975], [1.454269, 6.158312, 14.43389], [-1.412355, 3.184721, 13.286087], [3.559327, 5.543011, 13.284557], [0.724638, 7.213861, 12.316937], [-2.860817, 4.854636, 12.315091], [2.84295, 6.571849, 11.221234], [-0.699337, 4.208437, 11.217071], [0.700919, 5.939695, 10.20537], [-2.84213, 3.576301, 10.212837], [2.871239, 5.313474, 9.126158], [-0.725225, 2.947517, 9.11277], [-3.553337, 4.586844, 8.136604], [1.421498, 6.960359, 8.125549], [-1.394119, 4.043381, 6.965145], [-0.687558, 1.694683, 6.974335], [1.54431, 7.058947, 5.838778], [0.750828, 4.764553, 5.775203]]}, "relaxed_by_dft_angstrom": {"symbols": ["Co", "Co", "Co", "Co", "Co", "Co", "Co", "Co", "Co", "Co", "Co", "Co", "Co", "Co", "Co", "Co", "Co", "Co", "Co", "Pb", "Co", "Co", "Co", "Co", "Co", "Co", "Co", "Co", "Co", "Co", "Co", "Co", "Co", "Co", "Co", "Co", "Co", "Co", "Co", "Co", "Co", "Co", "Co", "Co", "Co", "Co", "Co", "Co", "Co", "Co", "Co", "Co", "Co", "Co", "Co", "Co", "Co", "Co", "Co", "Co", "Co", "Co", "Co", "Co", "Co", "Co", "Co", "Co", "Co", "Co", "Co", "Co", "Co", "Co", "Co", "Co", "Co", "Co", "Co", "Co"], "cell": [[4.280244, 4.716176, 0.0], [-4.280244, 4.716176, 0.0], [0.0, 0.786029, 21.322806]], "positions": [[0.750565, 2.662458, 16.573621], [1.405779, 5.034504, 16.583496], [-1.415004, 6.739947, 17.644938], [-0.705583, 9.110193, 17.647669], [-3.560503, 6.096491, 18.66969], [1.440776, 3.754566, 18.673945], [2.863107, 5.443369, 19.722789], [-0.701368, 7.827718, 19.730364], [0.72834, 4.785942, 20.754936], [-2.839034, 7.177114, 20.765135], [2.872528, 3.366167, 0.481349], [-0.696687, 5.737065, 0.476776], [0.737195, 2.711336, 1.531582], [-2.8467, 5.091912, 1.527401], [-1.413941, 6.724087, 2.514711], [3.57914, 4.490898, 2.549018], [0.782662, 1.409699, 3.653785], [1.345959, 3.814379, 3.615309], [-1.333098, 5.316217, 4.729472], [-0.759663, 7.819014, 4.820919], [3.551172, 5.782969, 15.566074], [-1.401228, 8.139456, 15.558817], [0.724216, 3.743948, 14.430392], [-2.856627, 6.094363, 14.427647], [-1.387189, 7.63304, 13.300729], [-0.748994, 5.276198, 13.298366], [0.729802, 2.309405, 12.318135], [1.4081, 4.67044, 12.308821], [-1.426739, 6.353358, 11.226795], [-0.715671, 8.711719, 11.233884], [0.716788, 1.006539, 10.225451], [1.416755, 3.372489, 10.216888], [-1.408941, 5.085301, 9.134753], [-0.738454, 7.441399, 9.146211], [0.748784, 4.356274, 8.141928], [1.360253, 1.97878, 8.152075], [2.835225, 3.994753, 7.128028], [-0.830337, 6.247794, 7.032806], [1.158928, 2.598566, 5.936625], [-3.348424, 4.990341, 5.869039], [0.749262, 7.378792, 16.574166], [-2.871631, 5.032013, 16.584582], [2.863781, 6.740428, 17.644945], [-0.705073, 4.39345, 17.64422], [0.719703, 6.09464, 18.670316], [1.439644, 8.471522, 18.675083], [-1.417776, 5.440564, 19.720664], [-0.699887, 3.112065, 19.727242], [0.72755, 9.508463, 20.752843], [1.440867, 7.175325, 20.76313], [-1.41328, 3.355186, 0.48271], [-0.696545, 1.02409, 0.481077], [0.73549, 7.429499, 1.527617], [1.442504, 5.100756, 1.519247], [-1.377119, 2.067717, 2.570756], [-0.703059, 4.436626, 2.560496], [0.806694, 6.086773, 3.598638], [-2.784077, 3.797227, 3.603201], [2.911485, 5.589632, 4.746877], [-0.713791, 3.102223, 4.703628], [-0.730512, 5.785257, 15.560857], [-1.400496, 3.419614, 15.558407], [0.724546, 8.456729, 14.431764], [1.428118, 6.093593, 14.426062], [-1.385525, 2.925019, 13.298027], [3.528436, 5.273343, 13.304378], [0.729133, 7.026305, 12.317294], [-2.868076, 4.667574, 12.315923], [2.855185, 6.364336, 11.240274], [-0.718302, 4.003077, 11.21727], [0.72127, 5.735406, 10.215056], [-2.869123, 3.367588, 10.214278], [2.896279, 5.086702, 9.173536], [-0.758529, 2.725967, 9.129207], [-3.48332, 4.312095, 8.088976], [1.367717, 6.685705, 8.085982], [-1.276597, 3.914349, 6.963295], [-0.768358, 1.552274, 6.987377], [1.508563, 7.254928, 5.833364], [0.845985, 4.945234, 5.831879]]}}, {"cell": "clean (10-13) twin boundary", "dft_version": "0.2.0", "k_mesh": [5, 4, 2], "energy_eV": -492624.10364061885, "stress_GPa": [[1.2645, -0.041, 0.0491], [-0.041, -0.2056, 0.6245], [0.0491, 0.6245, -1.3736]], "total_site_moment_bohr_magnetons": 182.85, "start_made_by": "relaxation in the learned potential PET-OMat", "start_angstrom": {"symbols": ["Co", "Co", "Co", "Co", "Co", "Co", "Co", "Co", "Co", "Co", "Co", "Co", "Co", "Co", "Co", "Co", "Co", "Co", "Co", "Co", "Co", "Co", "Co", "Co", "Co", "Co", "Co", "Co", "Co", "Co", "Co", "Co", "Co", "Co", "Co", "Co", "Co", "Co", "Co", "Co", "Co", "Co", "Co", "Co", "Co", "Co", "Co", "Co", "Co", "Co", "Co", "Co", "Co", "Co", "Co", "Co", "Co", "Co", "Co", "Co", "Co", "Co", "Co", "Co", "Co", "Co", "Co", "Co", "Co", "Co", "Co", "Co", "Co", "Co", "Co", "Co", "Co", "Co", "Co", "Co", "Co", "Co", "Co", "Co", "Co", "Co", "Co", "Co", "Co", "Co", "Co", "Co", "Co", "Co", "Co", "Co"], "cell": [[7.4136, -0.0, -0.0], [-1.2356, 7.573413, -0.0], [-1.215007, 3.408036, 18.323157]], "positions": [[-0.071308, 6.622977, 14.481164], [2.400143, 10.134631, 14.23582], [1.165683, 8.470798, 15.61734], [-0.070311, 4.372035, 15.399248], [2.402095, 10.296046, 16.721732], [1.16606, 6.199172, 16.549107], [-0.068477, 4.54036, 17.865821], [-0.068237, 8.03134, 17.679883], [2.383431, 2.960263, 0.669732], [2.383671, 6.451243, 0.483794], [1.149134, 4.792431, 1.800508], [-0.086902, 0.695556, 1.627882], [2.385504, 6.619567, 2.950367], [1.149511, 2.520805, 2.732275], [-0.084949, 0.856972, 4.113794], [2.386501, 4.368625, 3.86845], [3.635179, 8.303129, 13.210129], [1.162331, 4.779273, 13.293184], [-0.075213, 2.949952, 12.064503], [-0.074289, 6.498415, 12.054003], [1.15883, 4.775444, 10.830948], [1.159183, 8.288173, 10.879035], [2.392717, 6.615387, 9.615849], [1.15929, 2.550564, 9.904503], [1.155904, 8.441039, 8.445111], [-0.077523, 4.376215, 8.733765], [1.156011, 2.70343, 7.470579], [1.156364, 6.216159, 7.518666], [2.389483, 4.493188, 6.295611], [2.390407, 8.041651, 6.285111], [1.152863, 6.21233, 5.05643], [1.151215, 2.688474, 5.139485], [2.399892, 6.622977, 14.481164], [4.871343, 10.134631, 14.23582], [3.636883, 8.470798, 15.61734], [2.400889, 4.372035, 15.399248], [4.873295, 10.296046, 16.721732], [3.63726, 6.199172, 16.549107], [2.402723, 4.54036, 17.865821], [2.402963, 8.03134, 17.679883], [4.854631, 2.960263, 0.669732], [4.854871, 6.451243, 0.483794], [3.620334, 4.792431, 1.800508], [2.384298, 0.695556, 1.627882], [4.856704, 6.619567, 2.950367], [3.620711, 2.520805, 2.732275], [2.386251, 0.856972, 4.113794], [4.857701, 4.368625, 3.86845], [-1.307221, 8.303129, 13.210129], [3.633531, 4.779273, 13.293184], [2.395987, 2.949952, 12.064503], [2.396911, 6.498415, 12.054003], [3.63003, 4.775444, 10.830948], [3.630383, 8.288173, 10.879035], [4.863917, 6.615387, 9.615849], [3.63049, 2.550564, 9.904503], [3.627104, 8.441039, 8.445111], [2.393677, 4.376215, 8.733765], [3.627211, 2.70343, 7.470579], [3.627564, 6.216159, 7.518666], [4.860683, 4.493188, 6.295611], [4.861607, 8.041651, 6.285111], [3.624063, 6.21233, 5.05643], [3.622415, 2.688474, 5.139485], [4.871092, 6.622977, 14.481164], [-0.071057, 10.134631, 14.23582], [-1.305517, 8.470798, 15.61734], [4.872089, 4.372035, 15.399248], [-0.069105, 10.296046, 16.721732], [-1.30514, 6.199172, 16.549107], [4.873923, 4.54036, 17.865821], [4.874163, 8.03134, 17.679883], [-0.087769, 2.960263, 0.669732], [-0.087529, 6.451243, 0.483794], [6.091534, 4.792431, 1.800508], [4.855498, 0.695556, 1.627882], [-0.085696, 6.619567, 2.950367], [6.091911, 2.520805, 2.732275], [4.857451, 0.856972, 4.113794], [-0.084699, 4.368625, 3.86845], [1.163979, 8.303129, 13.210129], [6.104731, 4.779273, 13.293184], [4.867187, 2.949952, 12.064503], [4.868111, 6.498415, 12.054003], [6.10123, 4.775444, 10.830948], [-1.312017, 8.288173, 10.879035], [-0.078483, 6.615387, 9.615849], [6.10169, 2.550564, 9.904503], [-1.315296, 8.441039, 8.445111], [4.864877, 4.376215, 8.733765], [6.098411, 2.70343, 7.470579], [6.098764, 6.216159, 7.518666], [-0.081717, 4.493188, 6.295611], [-0.080793, 8.041651, 6.285111], [6.095263, 6.21233, 5.05643], [6.093615, 2.688474, 5.139485]]}, "relaxed_by_dft_angstrom": {"symbols": ["Co", "Co", "Co", "Co", "Co", "Co", "Co", "Co", "Co", "Co", "Co", "Co", "Co", "Co", "Co", "Co", "Co", "Co", "Co", "Co", "Co", "Co", "Co", "Co", "Co", "Co", "Co", "Co", "Co", "Co", "Co", "Co", "Co", "Co", "Co", "Co", "Co", "Co", "Co", "Co", "Co", "Co", "Co", "Co", "Co", "Co", "Co", "Co", "Co", "Co", "Co", "Co", "Co", "Co", "Co", "Co", "Co", "Co", "Co", "Co", "Co", "Co", "Co", "Co", "Co", "Co", "Co", "Co", "Co", "Co", "Co", "Co", "Co", "Co", "Co", "Co", "Co", "Co", "Co", "Co", "Co", "Co", "Co", "Co", "Co", "Co", "Co", "Co", "Co", "Co", "Co", "Co", "Co", "Co", "Co", "Co"], "cell": [[7.4136, 0.0, 0.0], [-1.2356, 7.573413, 0.0], [-1.215007, 3.408036, 18.323157]], "positions": [[-0.06932, 6.64885, 14.47396], [2.400984, 10.188951, 14.239893], [1.166637, 8.493924, 15.610114], [-0.069882, 4.396785, 15.414468], [2.402877, 10.306472, 16.720107], [1.166482, 6.215333, 16.553379], [-0.067511, 4.54457, 17.866509], [-0.068581, 8.035026, 17.674411], [2.383775, 2.956576, 0.675203], [2.382705, 6.447033, 0.483105], [1.148712, 4.776269, 1.796236], [-0.087683, 0.68513, 1.629508], [2.385076, 6.594818, 2.935146], [1.148557, 2.497679, 2.739501], [-0.08579, 0.802652, 4.109722], [2.384514, 4.342753, 3.875654], [3.637808, 8.35349, 13.205769], [1.164238, 4.825351, 13.292336], [-0.073833, 2.960245, 12.063854], [-0.073758, 6.544958, 12.053278], [1.159217, 4.806254, 10.841246], [1.15712, 8.32475, 10.874947], [2.392562, 6.612077, 9.636264], [1.158405, 2.586865, 9.895426], [1.156789, 8.404738, 8.454189], [-0.077368, 4.379525, 8.713351], [1.158074, 2.666853, 7.474667], [1.155977, 6.185349, 7.508368], [2.388952, 4.446644, 6.296336], [2.389027, 8.031358, 6.285761], [1.150956, 6.166251, 5.057279], [1.148586, 2.638112, 5.143846], [2.40188, 6.64885, 14.47396], [4.872184, 10.188951, 14.239893], [3.637837, 8.493924, 15.610114], [2.401318, 4.396785, 15.414468], [4.874077, 10.306472, 16.720107], [3.637682, 6.215333, 16.553379], [2.403689, 4.54457, 17.866509], [2.402619, 8.035026, 17.674411], [4.854975, 2.956576, 0.675203], [4.853905, 6.447033, 0.483105], [3.619912, 4.776269, 1.796236], [2.383517, 0.68513, 1.629508], [4.856276, 6.594818, 2.935146], [3.619757, 2.497679, 2.739501], [2.38541, 0.802652, 4.109722], [4.855714, 4.342753, 3.875654], [-1.304592, 8.35349, 13.205769], [3.635438, 4.825351, 13.292336], [2.397367, 2.960245, 12.063854], [2.397442, 6.544958, 12.053278], [3.630417, 4.806254, 10.841246], [3.62832, 8.32475, 10.874947], [4.863762, 6.612077, 9.636264], [3.629605, 2.586865, 9.895426], [3.627989, 8.404738, 8.454189], [2.393832, 4.379525, 8.713351], [3.629274, 2.666853, 7.474667], [3.627177, 6.185349, 7.508368], [4.860152, 4.446644, 6.296336], [4.860227, 8.031358, 6.285761], [3.622156, 6.166251, 5.057279], [3.619786, 2.638112, 5.143846], [4.87308, 6.64885, 14.47396], [-0.070216, 10.188951, 14.239893], [-1.304563, 8.493924, 15.610114], [4.872518, 4.396785, 15.414468], [-0.068323, 10.306472, 16.720107], [-1.304718, 6.215333, 16.553379], [4.874889, 4.54457, 17.866509], [4.873819, 8.035026, 17.674411], [-0.087425, 2.956576, 0.675203], [-0.088495, 6.447033, 0.483105], [6.091112, 4.776269, 1.796236], [4.854717, 0.68513, 1.629508], [-0.086124, 6.594818, 2.935146], [6.090957, 2.497679, 2.739501], [4.85661, 0.802652, 4.109722], [-0.086686, 4.342753, 3.875654], [1.166608, 8.35349, 13.205769], [6.106638, 4.825351, 13.292336], [4.868567, 2.960245, 12.063854], [4.868642, 6.544958, 12.053278], [6.101617, 4.806254, 10.841246], [-1.31408, 8.32475, 10.874947], [-0.078638, 6.612077, 9.636264], [6.100805, 2.586865, 9.895426], [-1.314411, 8.404738, 8.454189], [4.865032, 4.379525, 8.713351], [6.100474, 2.666853, 7.474667], [6.098377, 6.185349, 7.508368], [-0.082248, 4.446644, 6.296336], [-0.082173, 8.031358, 6.285761], [6.093356, 6.166251, 5.057279], [6.090986, 2.638112, 5.143846]]}}, {"cell": "(10-13) twin boundary with one Pb", "site": "in place of one Co, 0.0 Å from site 4, with like sites only 2.47 Å apart, 12 neighbours at 2.58–2.68 Å and the next at 3.49", "energy_from_the_grain_eV": -0.756, "dft_version": "0.2.0", "k_mesh": [5, 4, 2], "energy_eV": -499411.4828333985, "stress_GPa": [[-1.9742, -0.0152, 0.0442], [-0.0152, -2.178, 0.7495], [0.0442, 0.7495, -4.2313]], "total_site_moment_bohr_magnetons": 179.73, "start_made_by": "relaxation in the learned potential PET-OMat", "start_angstrom": {"symbols": ["Co", "Co", "Co", "Co", "Co", "Co", "Co", "Co", "Co", "Co", "Co", "Co", "Co", "Co", "Co", "Co", "Co", "Co", "Co", "Co", "Co", "Co", "Co", "Co", "Co", "Co", "Co", "Co", "Co", "Pb", "Co", "Co", "Co", "Co", "Co", "Co", "Co", "Co", "Co", "Co", "Co", "Co", "Co", "Co", "Co", "Co", "Co", "Co", "Co", "Co", "Co", "Co", "Co", "Co", "Co", "Co", "Co", "Co", "Co", "Co", "Co", "Co", "Co", "Co", "Co", "Co", "Co", "Co", "Co", "Co", "Co", "Co", "Co", "Co", "Co", "Co", "Co", "Co", "Co", "Co", "Co", "Co", "Co", "Co", "Co", "Co", "Co", "Co", "Co", "Co", "Co", "Co", "Co", "Co", "Co", "Co"], "cell": [[7.4136, 0.0, 0.0], [-1.2356, 7.573413, 0.0], [-1.215007, 3.408036, 18.323157]], "positions": [[-0.066065, 6.657009, 14.486702], [2.404197, 10.196999, 14.254654], [1.169195, 8.501616, 15.621816], [-0.067072, 4.403494, 15.420791], [2.404598, 10.313769, 16.720988], [1.168462, 6.221051, 16.55331], [-0.067967, 4.549929, 17.855889], [-0.067866, 8.040008, 17.66811], [2.381835, 2.963165, 0.659871], [2.383128, 6.44995, 0.470071], [1.146402, 4.782602, 1.775858], [-0.084979, 0.690506, 1.612436], [2.385159, 6.59537, 2.912395], [1.139673, 2.507453, 2.717221], [-0.083928, 0.789764, 4.095267], [2.370285, 4.349121, 3.84266], [3.642934, 8.358884, 13.240003], [1.165928, 4.832864, 13.31098], [-0.07243, 2.966811, 12.090074], [-0.073905, 6.549879, 12.078939], [1.157915, 4.815886, 10.869883], [1.149687, 8.332525, 10.925719], [2.391705, 6.620257, 9.668513], [1.148115, 2.59771, 9.925501], [1.116468, 8.448151, 8.59138], [-0.081132, 4.370695, 8.733479], [1.156789, 2.667393, 7.48533], [1.10781, 6.11594, 7.580478], [2.381135, 4.45594, 6.300172], [2.389663, 8.083167, 6.29106], [1.102767, 6.094647, 4.992188], [1.14677, 2.634278, 5.139974], [2.405746, 6.653786, 14.489381], [4.875672, 10.195629, 14.252698], [3.639527, 8.501207, 15.621649], [2.403571, 4.402362, 15.420014], [4.87638, 10.312239, 16.717366], [3.641401, 6.22035, 16.552979], [2.404942, 4.553415, 17.85346], [2.404682, 8.038315, 17.670364], [4.858802, 2.962934, 0.658166], [4.85805, 6.449014, 0.467646], [3.620403, 4.785854, 1.77605], [2.382311, 0.685913, 1.595258], [4.86408, 6.595784, 2.902381], [3.622193, 2.505886, 2.702334], [2.347334, 0.833763, 3.982669], [4.873585, 4.352578, 3.845284], [-1.298872, 8.361954, 13.217021], [3.638006, 4.83293, 13.310557], [2.39633, 2.97078, 12.089449], [2.397423, 6.5501, 12.078049], [3.630628, 4.820835, 10.869986], [3.625683, 8.333015, 10.928172], [4.868791, 6.617299, 9.675233], [3.629812, 2.597808, 9.939516], [3.668167, 8.447337, 8.590235], [2.379593, 4.388939, 8.755007], [3.626964, 2.783122, 7.561335], [3.672016, 6.11011, 7.580504], [4.87547, 4.428591, 6.299246], [4.965855, 8.006532, 6.288497], [3.666693, 6.088863, 4.992122], [3.61685, 2.761219, 5.061763], [4.878302, 6.656719, 14.487169], [-0.067295, 10.195719, 14.25296], [-1.301867, 8.501715, 15.613445], [4.875082, 4.403386, 15.420542], [-0.066672, 10.313249, 16.719429], [-1.301468, 6.221955, 16.551471], [4.879862, 4.549707, 17.856184], [4.877275, 8.038665, 17.66601], [-0.085823, 2.960051, 0.657324], [-0.089173, 6.450122, 0.467559], [6.09412, 4.774479, 1.773099], [4.856895, 0.686127, 1.593435], [-0.09351, 6.587651, 2.905301], [6.099942, 2.498342, 2.713357], [4.893768, 0.832037, 3.983037], [-0.090598, 4.33111, 3.862755], [1.1739, 8.359773, 13.238968], [6.109488, 4.832564, 13.312306], [4.870766, 2.970095, 12.090633], [4.871794, 6.550101, 12.078922], [6.103374, 4.808268, 10.872118], [-1.315249, 8.329742, 10.893917], [-0.086049, 6.60744, 9.673785], [6.108156, 2.588296, 9.928404], [-1.311733, 8.392921, 8.471027], [4.882664, 4.390791, 8.750428], [6.104533, 2.659538, 7.488012], [6.099664, 6.161453, 7.533318], [-0.088844, 4.429085, 6.298378], [-0.187472, 8.015536, 6.285292], [6.094109, 6.142606, 5.039958], [6.093435, 2.626434, 5.135635]]}, "relaxed_by_dft_angstrom": {"symbols": ["Co", "Co", "Co", "Co", "Co", "Co", "Co", "Co", "Co", "Co", "Co", "Co", "Co", "Co", "Co", "Co", "Co", "Co", "Co", "Co", "Co", "Co", "Co", "Co", "Co", "Co", "Co", "Co", "Co", "Pb", "Co", "Co", "Co", "Co", "Co", "Co", "Co", "Co", "Co", "Co", "Co", "Co", "Co", "Co", "Co", "Co", "Co", "Co", "Co", "Co", "Co", "Co", "Co", "Co", "Co", "Co", "Co", "Co", "Co", "Co", "Co", "Co", "Co", "Co", "Co", "Co", "Co", "Co", "Co", "Co", "Co", "Co", "Co", "Co", "Co", "Co", "Co", "Co", "Co", "Co", "Co", "Co", "Co", "Co", "Co", "Co", "Co", "Co", "Co", "Co", "Co", "Co", "Co", "Co", "Co", "Co"], "cell": [[7.4136, 0.0, 0.0], [-1.2356, 7.573413, 0.0], [-1.215007, 3.408036, 18.323157]], "positions": [[-0.065627, 6.652389, 14.483517], [2.405192, 10.18987, 14.263524], [1.169601, 8.504081, 15.61414], [-0.066528, 4.400072, 15.422358], [2.40536, 10.315192, 16.716131], [1.168824, 6.214096, 16.558603], [-0.067051, 4.553087, 17.847005], [-0.068106, 8.035798, 17.672377], [2.380655, 2.970413, 0.648531], [2.383256, 6.44283, 0.472994], [1.148438, 4.788181, 1.767688], [-0.085026, 0.685994, 1.618773], [2.387985, 6.609448, 2.904883], [1.143635, 2.500909, 2.720799], [-0.082793, 0.81244, 4.071557], [2.373727, 4.341452, 3.845692], [3.643103, 8.34648, 13.251367], [1.165357, 4.818983, 13.299911], [-0.072731, 2.952006, 12.088635], [-0.074493, 6.538171, 12.081691], [1.156919, 4.80491, 10.874073], [1.148629, 8.320927, 10.931349], [2.392198, 6.634304, 9.670943], [1.149818, 2.585331, 9.917738], [1.119098, 8.47541, 8.5975], [-0.085713, 4.36251, 8.740476], [1.150737, 2.687206, 7.483661], [1.091875, 6.121072, 7.574422], [2.374, 4.488664, 6.299828], [2.386404, 8.052884, 6.295233], [1.09245, 6.101016, 4.997446], [1.143604, 2.653749, 5.137359], [2.406242, 6.646367, 14.486162], [4.877849, 10.189039, 14.257232], [3.639651, 8.504197, 15.614725], [2.403851, 4.396701, 15.423552], [4.877611, 10.315382, 16.709403], [3.641244, 6.213469, 16.559159], [2.40588, 4.560086, 17.841839], [2.40541, 8.028759, 17.678679], [4.861199, 2.968387, 0.648057], [4.859698, 6.444491, 0.471204], [3.621696, 4.793047, 1.770267], [2.383664, 0.676474, 1.603124], [4.864279, 6.598699, 2.899897], [3.622407, 2.502988, 2.697852], [2.353341, 0.857216, 3.987257], [4.878191, 4.338093, 3.846], [-1.297124, 8.350807, 13.224357], [3.639706, 4.818174, 13.298659], [2.395084, 2.960841, 12.092517], [2.395724, 6.531947, 12.082153], [3.629088, 4.815513, 10.875187], [3.623139, 8.320893, 10.935378], [4.862968, 6.617099, 9.672772], [3.626105, 2.598084, 9.951369], [3.66044, 8.472614, 8.597112], [2.380151, 4.385033, 8.752358], [3.622431, 2.790579, 7.557202], [3.684748, 6.116682, 7.571736], [4.88768, 4.449976, 6.298021], [4.969329, 8.00722, 6.291758], [3.678735, 6.095182, 5.000907], [3.618351, 2.776433, 5.064933], [4.87843, 6.65057, 14.484097], [-0.068015, 10.18786, 14.259098], [-1.301675, 8.501968, 15.606239], [4.87497, 4.399026, 15.424572], [-0.065973, 10.315364, 16.712737], [-1.301449, 6.214701, 16.559641], [4.88003, 4.552872, 17.846976], [4.878842, 8.035801, 17.669799], [-0.084598, 2.96435, 0.645651], [-0.087715, 6.448965, 0.468328], [6.095441, 4.785419, 1.760977], [4.857231, 0.674479, 1.601626], [-0.093876, 6.591738, 2.900009], [6.099558, 2.492259, 2.718267], [4.888296, 0.853396, 3.988051], [-0.091169, 4.323701, 3.856349], [1.177186, 8.349333, 13.24805], [6.111342, 4.820276, 13.301917], [4.872067, 2.958041, 12.094731], [4.873011, 6.537265, 12.082702], [6.10063, 4.80399, 10.879236], [-1.318741, 8.316756, 10.893184], [-0.086799, 6.610191, 9.671826], [6.102491, 2.577553, 9.921803], [-1.313544, 8.415544, 8.487802], [4.881635, 4.377081, 8.750339], [6.108885, 2.670937, 7.483547], [6.098641, 6.171211, 7.5293], [-0.093864, 4.446738, 6.295352], [-0.198683, 8.024192, 6.292384], [6.095938, 6.160424, 5.048478], [6.104653, 2.638622, 5.136178]]}}, {"cell": "(10-13) twin boundary with one Pb", "site": "in place of one Co, 0.1 Å from site 7, with like sites only 2.45 Å apart, 12 neighbours at 2.56–2.67 Å and the next at 3.42", "energy_from_the_grain_eV": -0.301, "dft_version": "0.2.0", "k_mesh": [5, 4, 2], "energy_eV": -499411.02487502544, "stress_GPa": [[-1.7308, -0.0052, 0.0271], [-0.0052, -2.7822, 0.6823], [0.0271, 0.6823, -4.268]], "total_site_moment_bohr_magnetons": 179.81, "start_made_by": "relaxation in the learned potential PET-OMat", "start_angstrom": {"symbols": ["Co", "Co", "Co", "Co", "Co", "Co", "Co", "Co", "Co", "Co", "Co", "Co", "Co", "Co", "Co", "Co", "Co", "Pb", "Co", "Co", "Co", "Co", "Co", "Co", "Co", "Co", "Co", "Co", "Co", "Co", "Co", "Co", "Co", "Co", "Co", "Co", "Co", "Co", "Co", "Co", "Co", "Co", "Co", "Co", "Co", "Co", "Co", "Co", "Co", "Co", "Co", "Co", "Co", "Co", "Co", "Co", "Co", "Co", "Co", "Co", "Co", "Co", "Co", "Co", "Co", "Co", "Co", "Co", "Co", "Co", "Co", "Co", "Co", "Co", "Co", "Co", "Co", "Co", "Co", "Co", "Co", "Co", "Co", "Co", "Co", "Co", "Co", "Co", "Co", "Co", "Co", "Co", "Co", "Co", "Co", "Co"], "cell": [[7.4136, 0.0, 0.0], [-1.2356, 7.573413, 0.0], [-1.215007, 3.408036, 18.323157]], "positions": [[-0.110593, 6.729616, 14.543241], [2.40394, 10.197909, 14.255425], [1.184146, 8.491099, 15.655086], [-0.11187, 4.382, 15.542746], [2.413822, 10.300522, 16.759364], [1.170496, 6.217687, 16.580469], [-0.066522, 4.550923, 17.913045], [-0.066419, 8.031859, 17.703567], [2.385818, 2.960698, 0.695476], [2.386584, 6.44656, 0.511557], [1.149159, 4.778591, 1.811557], [-0.088926, 0.686662, 1.650942], [2.385982, 6.595457, 2.946286], [1.149963, 2.498044, 2.746408], [-0.086221, 0.803772, 4.113834], [2.383992, 4.343318, 3.876721], [3.651721, 8.384691, 13.214907], [1.168026, 4.792622, 13.271867], [-0.131283, 2.844289, 11.969156], [-0.138004, 6.651475, 11.9909], [1.158958, 4.8185, 10.6855], [1.155041, 8.315616, 10.838001], [2.399479, 6.62449, 9.602649], [1.158435, 2.587319, 9.850602], [1.158725, 8.409282, 8.430252], [-0.088807, 4.382864, 8.675473], [1.159411, 2.668448, 7.449722], [1.156997, 6.187065, 7.490232], [2.388954, 4.450136, 6.28078], [2.389438, 8.031396, 6.27733], [1.150994, 6.168311, 5.053146], [1.145677, 2.638956, 5.135484], [2.454877, 6.729526, 14.537804], [4.874479, 10.210674, 14.262062], [3.646014, 8.515298, 15.631697], [2.450811, 4.380857, 15.542875], [4.869075, 10.310056, 16.765871], [3.648642, 6.230087, 16.592607], [2.408732, 4.551319, 17.910989], [2.408145, 8.03399, 17.705739], [4.858029, 2.960597, 0.701307], [4.854358, 6.449925, 0.514081], [3.620997, 4.777276, 1.813281], [2.385407, 0.683315, 1.652816], [4.856257, 6.594922, 2.947898], [3.620142, 2.498078, 2.749272], [2.38515, 0.804268, 4.114236], [4.854636, 4.342913, 3.882021], [-1.31517, 8.364162, 13.21323], [3.734555, 4.843281, 13.307035], [2.450725, 2.82729, 11.975598], [2.469597, 6.651113, 11.991468], [3.628637, 4.813131, 10.837518], [3.630867, 8.353876, 10.856061], [4.858168, 6.614095, 9.623182], [3.636551, 2.598078, 9.86086], [3.631234, 8.408625, 8.437407], [2.40672, 4.384953, 8.676101], [3.634856, 2.667551, 7.457737], [3.629816, 6.191007, 7.491344], [4.859361, 4.44889, 6.291824], [4.859093, 8.033598, 6.27564], [3.62243, 6.166808, 5.054644], [3.616519, 2.63867, 5.140635], [4.87384, 6.66544, 14.497273], [-0.065411, 10.056912, 14.369695], [-1.322631, 8.489023, 15.652587], [4.874246, 4.404284, 15.456696], [-0.067616, 10.304825, 16.772066], [-1.310032, 6.220325, 16.595158], [4.874992, 4.547128, 17.897419], [4.872795, 8.042622, 17.710109], [-0.088988, 2.962205, 0.700499], [-0.088853, 6.446705, 0.513877], [6.090365, 4.778799, 1.815882], [4.857577, 0.686461, 1.65166], [-0.086309, 6.596101, 2.946892], [6.0916, 2.498954, 2.751123], [4.855836, 0.803991, 4.114314], [-0.086767, 4.343764, 3.877079], [1.175608, 8.341133, 13.216761], [6.013656, 4.849982, 13.305442], [4.870027, 2.975085, 12.060794], [4.866363, 6.584688, 12.043353], [6.101321, 4.820126, 10.835336], [-1.318224, 8.32483, 10.838527], [-0.081769, 6.618986, 9.595366], [6.092534, 2.609566, 9.856749], [-1.318273, 8.411658, 8.433214], [4.864864, 4.390949, 8.704531], [6.097555, 2.668013, 7.456073], [6.094466, 6.191068, 7.492495], [-0.083151, 4.451128, 6.280941], [-0.082914, 8.031087, 6.276918], [6.092226, 6.167146, 5.055042], [6.089002, 2.639588, 5.139848]]}, "relaxed_by_dft_angstrom": {"symbols": ["Co", "Co", "Co", "Co", "Co", "Co", "Co", "Co", "Co", "Co", "Co", "Co", "Co", "Co", "Co", "Co", "Co", "Pb", "Co", "Co", "Co", "Co", "Co", "Co", "Co", "Co", "Co", "Co", "Co", "Co", "Co", "Co", "Co", "Co", "Co", "Co", "Co", "Co", "Co", "Co", "Co", "Co", "Co", "Co", "Co", "Co", "Co", "Co", "Co", "Co", "Co", "Co", "Co", "Co", "Co", "Co", "Co", "Co", "Co", "Co", "Co", "Co", "Co", "Co", "Co", "Co", "Co", "Co", "Co", "Co", "Co", "Co", "Co", "Co", "Co", "Co", "Co", "Co", "Co", "Co", "Co", "Co", "Co", "Co", "Co", "Co", "Co", "Co", "Co", "Co", "Co", "Co", "Co", "Co", "Co", "Co"], "cell": [[7.4136, 0.0, 0.0], [-1.2356, 7.573413, 0.0], [-1.215007, 3.408036, 18.323157]], "positions": [[-0.12421, 6.734459, 14.543473], [2.404482, 10.19122, 14.265693], [1.182246, 8.502811, 15.653123], [-0.104222, 4.377782, 15.537677], [2.411907, 10.312879, 16.751014], [1.168846, 6.21345, 16.589485], [-0.066486, 4.562212, 17.909049], [-0.068186, 8.026914, 17.709802], [2.386089, 2.970864, 0.692499], [2.388678, 6.442771, 0.521224], [1.148979, 4.787228, 1.80584], [-0.089897, 0.685477, 1.659991], [2.384708, 6.599146, 2.945898], [1.150037, 2.496454, 2.754262], [-0.08596, 0.806655, 4.111925], [2.381621, 4.343799, 3.881428], [3.647942, 8.394911, 13.207245], [1.169448, 4.773318, 13.265974], [-0.12772, 2.834611, 11.969559], [-0.137574, 6.631299, 11.996165], [1.159585, 4.800604, 10.668987], [1.158117, 8.291166, 10.822541], [2.402874, 6.623894, 9.585345], [1.1634, 2.581098, 9.85316], [1.162168, 8.415055, 8.423681], [-0.088627, 4.390102, 8.679816], [1.161804, 2.675541, 7.45471], [1.159268, 6.195461, 7.492778], [2.391824, 4.455358, 6.278886], [2.388522, 8.037894, 6.278921], [1.149706, 6.174788, 5.058003], [1.143512, 2.646159, 5.134932], [2.465277, 6.732731, 14.543681], [4.872201, 10.207542, 14.26782], [3.645581, 8.530254, 15.626724], [2.444934, 4.376674, 15.53766], [4.868087, 10.323827, 16.756969], [3.648535, 6.231108, 16.601714], [2.407409, 4.559212, 17.907776], [2.408512, 8.030951, 17.717119], [4.856911, 2.961241, 0.704829], [4.853525, 6.453212, 0.521695], [3.62133, 4.782335, 1.809953], [2.385011, 0.680196, 1.662056], [4.856456, 6.598651, 2.942736], [3.618955, 2.498047, 2.755248], [2.383905, 0.807653, 4.114915], [4.853505, 4.344045, 3.886116], [-1.32318, 8.350411, 13.20603], [3.74057, 4.833757, 13.29972], [2.447577, 2.802017, 11.9907], [2.471831, 6.635449, 11.997821], [3.628659, 4.797845, 10.840221], [3.640908, 8.358654, 10.856162], [4.856641, 6.600697, 9.624237], [3.632378, 2.591013, 9.856856], [3.633696, 8.406647, 8.438394], [2.409907, 4.393266, 8.680611], [3.6411, 2.668511, 7.457824], [3.632612, 6.202276, 7.482683], [4.859522, 4.453056, 6.291256], [4.860505, 8.041189, 6.275049], [3.621935, 6.174128, 5.05779], [3.615314, 2.645981, 5.137949], [4.87128, 6.688947, 14.506651], [-0.06388, 10.041309, 14.369653], [-1.32307, 8.504557, 15.647809], [4.873499, 4.411881, 15.462503], [-0.06693, 10.312923, 16.778591], [-1.311413, 6.218229, 16.60336], [4.874381, 4.554127, 17.896951], [4.87202, 8.03822, 17.722797], [-0.089858, 2.969001, 0.698099], [-0.092258, 6.445361, 0.523057], [6.089358, 4.783102, 1.811461], [4.856488, 0.683844, 1.661719], [-0.086068, 6.600609, 2.944486], [6.091682, 2.498647, 2.757979], [4.855025, 0.808147, 4.111116], [-0.086177, 4.344003, 3.880818], [1.179021, 8.301426, 13.227557], [6.008705, 4.843747, 13.298363], [4.870404, 2.979582, 12.047801], [4.862487, 6.574448, 12.045624], [6.098955, 4.80936, 10.836446], [-1.323548, 8.305181, 10.819724], [-0.08232, 6.617046, 9.575358], [6.096389, 2.603181, 9.849865], [-1.315879, 8.411232, 8.426147], [4.866836, 4.393856, 8.698914], [6.100522, 2.669324, 7.453395], [6.094409, 6.197734, 7.485735], [-0.084761, 4.45669, 6.279875], [-0.081804, 8.036854, 6.280099], [6.091098, 6.17338, 5.058184], [6.087176, 2.647075, 5.136747]]}}, {"cell": "(10-13) twin boundary with one Pb", "site": "in place of one Co, 0.1 Å from site 1, with like sites only 2.33 Å apart, 11 neighbours at 2.50–2.64 Å and the next at 3.34", "energy_from_the_grain_eV": -0.218, "dft_version": "0.2.0", "k_mesh": [5, 4, 2], "energy_eV": -499410.9704652424, "stress_GPa": [[-1.3894, -0.0364, 0.0447], [-0.0364, -3.081, 0.3226], [0.0447, 0.3226, -3.7525]], "total_site_moment_bohr_magnetons": 179.51, "start_made_by": "relaxation in the learned potential PET-OMat", "start_angstrom": {"symbols": ["Co", "Co", "Co", "Co", "Co", "Co", "Co", "Co", "Co", "Co", "Co", "Co", "Co", "Co", "Co", "Co", "Co", "Co", "Co", "Co", "Co", "Co", "Co", "Co", "Co", "Co", "Co", "Co", "Co", "Co", "Co", "Co", "Co", "Co", "Co", "Co", "Co", "Co", "Co", "Co", "Co", "Co", "Co", "Co", "Co", "Co", "Co", "Co", "Co", "Co", "Co", "Co", "Co", "Co", "Co", "Co", "Co", "Co", "Co", "Co", "Co", "Co", "Co", "Pb", "Co", "Co", "Co", "Co", "Co", "Co", "Co", "Co", "Co", "Co", "Co", "Co", "Co", "Co", "Co", "Co", "Co", "Co", "Co", "Co", "Co", "Co", "Co", "Co", "Co", "Co", "Co", "Co", "Co", "Co", "Co", "Co"], "cell": [[7.4136, 0.0, 0.0], [-1.2356, 7.573413, 0.0], [-1.215007, 3.408036, 18.323157]], "positions": [[-0.066358, 6.661706, 14.480075], [2.403884, 10.199101, 14.248541], [1.168969, 8.50229, 15.61079], [-0.067838, 4.404369, 15.415467], [2.40501, 10.311094, 16.714732], [1.168912, 6.218337, 16.543727], [-0.067822, 4.545263, 17.851191], [-0.06827, 8.03671, 17.657143], [2.377346, 2.954744, 0.646928], [2.38441, 6.443639, 0.462972], [1.14464, 4.772553, 1.762627], [-0.085544, 0.6887, 1.609659], [2.384258, 6.588034, 2.90562], [1.150249, 2.497037, 2.72409], [-0.083279, 0.783382, 4.085817], [2.342382, 4.403679, 3.813401], [3.642909, 8.365306, 13.220316], [1.164898, 4.839784, 13.307723], [-0.073521, 2.971795, 12.076481], [-0.074574, 6.559125, 12.070941], [1.152153, 4.818872, 10.869163], [1.144593, 8.336282, 10.898882], [2.390808, 6.638273, 9.668647], [1.15721, 2.600374, 9.910592], [1.150754, 8.406148, 8.478681], [-0.082424, 4.377465, 8.727867], [1.164873, 2.67922, 7.483866], [1.130553, 6.184154, 7.548381], [2.334564, 4.524663, 6.380029], [2.392171, 7.864294, 6.370739], [1.141742, 6.148593, 5.053095], [1.039602, 2.642475, 5.130151], [2.405208, 6.660324, 14.480798], [4.876384, 10.198622, 14.246863], [3.63926, 8.501704, 15.610968], [2.402966, 4.402824, 15.415884], [4.875939, 10.309709, 16.711655], [3.640584, 6.21726, 16.543824], [2.405223, 4.546846, 17.851704], [2.404805, 8.034577, 17.660324], [4.863886, 2.954069, 0.646416], [4.858045, 6.44287, 0.463084], [3.622115, 4.768893, 1.773262], [2.381013, 0.675516, 1.596468], [4.865279, 6.582746, 2.902354], [3.62118, 2.491466, 2.6248], [2.317419, 0.707251, 4.032683], [4.903341, 4.404821, 3.814378], [-1.299354, 8.367228, 13.212197], [3.637559, 4.83989, 13.310204], [2.391368, 2.979509, 12.09356], [2.395548, 6.558485, 12.072374], [3.631288, 4.830426, 10.878312], [3.629401, 8.338853, 10.903812], [4.866143, 6.636727, 9.666338], [3.628793, 2.600126, 9.982547], [3.633256, 8.405866, 8.476807], [2.378287, 4.416608, 8.77572], [3.629489, 2.718632, 7.707139], [3.638956, 6.176998, 7.555401], [4.921739, 4.524108, 6.376507], [4.855987, 8.022676, 6.288391], [3.627143, 6.122264, 5.057419], [3.622221, 2.566882, 5.223409], [4.877762, 6.661058, 14.481044], [-0.069084, 10.198791, 14.247345], [-1.302035, 8.502022, 15.606785], [4.87559, 4.403924, 15.415766], [-0.066764, 10.311141, 16.714067], [-1.301776, 6.219656, 16.548275], [4.879443, 4.543778, 17.85241], [4.877254, 8.036032, 17.655068], [-0.08621, 2.953405, 0.662752], [-0.090178, 6.445973, 0.461695], [6.096549, 4.76228, 1.757717], [4.858732, 0.674856, 1.59638], [-0.091222, 6.577108, 2.900448], [6.088489, 2.492163, 2.726511], [4.924552, 0.694453, 4.042124], [-0.088991, 4.366852, 3.845678], [1.172407, 8.366593, 13.218476], [6.110096, 4.839447, 13.307997], [4.875012, 2.979611, 12.094172], [4.873017, 6.558816, 12.072477], [6.107052, 4.817988, 10.869923], [-1.314497, 8.341234, 10.887183], [-0.084411, 6.617317, 9.662442], [6.09937, 2.597825, 9.91087], [-1.314671, 8.42576, 8.468011], [4.883802, 4.414753, 8.773249], [6.091596, 2.672751, 7.480781], [6.109154, 6.214519, 7.527793], [-0.086453, 4.456812, 6.301141], [-0.080309, 8.03993, 6.289889], [6.100053, 6.177473, 5.056944], [6.203657, 2.63442, 5.130936]]}, "relaxed_by_dft_angstrom": {"symbols": ["Co", "Co", "Co", "Co", "Co", "Co", "Co", "Co", "Co", "Co", "Co", "Co", "Co", "Co", "Co", "Co", "Co", "Co", "Co", "Co", "Co", "Co", "Co", "Co", "Co", "Co", "Co", "Co", "Co", "Co", "Co", "Co", "Co", "Co", "Co", "Co", "Co", "Co", "Co", "Co", "Co", "Co", "Co", "Co", "Co", "Co", "Co", "Co", "Co", "Co", "Co", "Co", "Co", "Co", "Co", "Co", "Co", "Co", "Co", "Co", "Co", "Co", "Co", "Pb", "Co", "Co", "Co", "Co", "Co", "Co", "Co", "Co", "Co", "Co", "Co", "Co", "Co", "Co", "Co", "Co", "Co", "Co", "Co", "Co", "Co", "Co", "Co", "Co", "Co", "Co", "Co", "Co", "Co", "Co", "Co", "Co"], "cell": [[7.4136, 0.0, 0.0], [-1.2356, 7.573413, 0.0], [-1.215007, 3.408036, 18.323157]], "positions": [[-0.067423, 6.65581, 14.480229], [2.404141, 10.192961, 14.245307], [1.16788, 8.49464, 15.60999], [-0.068143, 4.400631, 15.413296], [2.405399, 10.302144, 16.718893], [1.16898, 6.213816, 16.539902], [-0.067528, 4.539261, 17.85304], [-0.069291, 8.03821, 17.650819], [2.376142, 2.946799, 0.651707], [2.382088, 6.4426, 0.455421], [1.146295, 4.762647, 1.769946], [-0.085503, 0.686407, 1.614451], [2.384786, 6.571771, 2.910148], [1.149204, 2.499477, 2.721441], [-0.082203, 0.781472, 4.083275], [2.349307, 4.401271, 3.813826], [3.642352, 8.357412, 13.221269], [1.165246, 4.833528, 13.305261], [-0.07369, 2.965063, 12.078612], [-0.074795, 6.556504, 12.070967], [1.152501, 4.813484, 10.875282], [1.14327, 8.334358, 10.896624], [2.391842, 6.637495, 9.658229], [1.156845, 2.60594, 9.917582], [1.147774, 8.421856, 8.474336], [-0.084403, 4.38189, 8.732464], [1.151416, 2.687011, 7.476501], [1.129124, 6.197204, 7.55013], [2.329885, 4.531628, 6.380935], [2.393422, 7.846632, 6.370845], [1.141252, 6.171918, 5.052503], [1.037418, 2.654052, 5.136752], [2.405153, 6.651774, 14.480341], [4.875939, 10.193255, 14.245997], [3.640033, 8.49407, 15.610188], [2.40305, 4.396724, 15.412583], [4.876533, 10.30561, 16.711249], [3.638763, 6.213666, 16.538904], [2.40509, 4.541584, 17.85195], [2.404657, 8.031374, 17.654949], [4.865627, 2.945228, 0.649687], [4.860747, 6.444506, 0.458695], [3.621191, 4.766898, 1.773028], [2.381009, 0.666994, 1.596908], [4.871005, 6.572886, 2.911699], [3.622264, 2.497984, 2.618103], [2.321477, 0.718382, 4.038048], [4.89703, 4.407135, 3.813713], [-1.29963, 8.361274, 13.209154], [3.638037, 4.829643, 13.308976], [2.391346, 2.97667, 12.098329], [2.395307, 6.553851, 12.066307], [3.629846, 4.825054, 10.87696], [3.629123, 8.334577, 10.90066], [4.863086, 6.635909, 9.66218], [3.627365, 2.59666, 9.992604], [3.636315, 8.4256, 8.474514], [2.37763, 4.418484, 8.776423], [3.62917, 2.741786, 7.720252], [3.637786, 6.188245, 7.557748], [4.9233, 4.533132, 6.375743], [4.862038, 8.027228, 6.285539], [3.625318, 6.144064, 5.052946], [3.626286, 2.57753, 5.228372], [4.877479, 6.654512, 14.479975], [-0.069143, 10.192716, 14.245828], [-1.302934, 8.496556, 15.602175], [4.8742, 4.400293, 15.411982], [-0.067508, 10.306278, 16.713053], [-1.302581, 6.215021, 16.546901], [4.878982, 4.539556, 17.853182], [4.877482, 8.037186, 17.648691], [-0.085408, 2.948819, 0.655631], [-0.090333, 6.444539, 0.462641], [6.097564, 4.751123, 1.765475], [4.860155, 0.667551, 1.591202], [-0.094926, 6.574969, 2.899885], [6.089527, 2.492996, 2.723694], [4.92258, 0.707053, 4.043347], [-0.088331, 4.377978, 3.85521], [1.173552, 8.358842, 13.218943], [6.110841, 4.833875, 13.304432], [4.876126, 2.976199, 12.098917], [4.873433, 6.553414, 12.069343], [6.105945, 4.81245, 10.876369], [-1.315525, 8.340249, 10.882543], [-0.083076, 6.619125, 9.66363], [6.097358, 2.601979, 9.916337], [-1.314643, 8.428676, 8.466226], [4.883304, 4.416708, 8.774783], [6.106141, 2.680173, 7.468922], [6.108451, 6.221048, 7.533397], [-0.085595, 4.485537, 6.312061], [-0.087172, 8.045342, 6.285144], [6.101044, 6.202025, 5.062962], [6.212247, 2.644519, 5.134671]]}}, {"cell": "clean Σ7(0001) twist boundary", "dft_version": "0.2.0", "k_mesh": [5, 5, 2], "energy_eV": -431046.17620130535, "stress_GPa": [[-1.3442, -0.006, 0.0108], [-0.006, -1.329, -0.0313], [0.0108, -0.0313, -3.2466]], "total_site_moment_bohr_magnetons": 160.09, "start_made_by": "relaxation in the learned potential PET-OMat", "start_angstrom": {"symbols": ["Co", "Co", "Co", "Co", "Co", "Co", "Co", "Co", "Co", "Co", "Co", "Co", "Co", "Co", "Co", "Co", "Co", "Co", "Co", "Co", "Co", "Co", "Co", "Co", "Co", "Co", "Co", "Co", "Co", "Co", "Co", "Co", "Co", "Co", "Co", "Co", "Co", "Co", "Co", "Co", "Co", "Co", "Co", "Co", "Co", "Co", "Co", "Co", "Co", "Co", "Co", "Co", "Co", "Co", "Co", "Co", "Co", "Co", "Co", "Co", "Co", "Co", "Co", "Co", "Co", "Co", "Co", "Co", "Co", "Co", "Co", "Co", "Co", "Co", "Co", "Co", "Co", "Co", "Co", "Co", "Co", "Co", "Co", "Co"], "cell": [[6.178, 2.140122, 0.0], [1.2356, 6.420366, 0.0], [1.2356, -3.56687, 24.167073]], "positions": [[3.109958, 3.232717, 21.205928], [8.099019, 4.728176, 19.216501], [3.102737, -1.06841, 21.168282], [1.842533, -1.735277, 19.167559], [4.30839, 1.082923, 21.205928], [3.066512, 0.329176, 19.167559], [5.570951, 3.195693, 21.205928], [4.329766, 2.503778, 19.193029], [5.565366, -1.063092, 21.180393], [5.607125, 4.547676, 19.216501], [6.792076, 1.072266, 21.168282], [5.461155, 0.375604, 19.216501], [8.036886, 3.227232, 21.168282], [6.844653, 2.497068, 19.167559], [0.62075, 0.366037, 1.018913], [8.038783, 4.641519, 23.182431], [1.853599, 2.504658, 1.017459], [1.856845, -1.771724, 23.183884], [3.093213, 4.64079, 1.018913], [3.09092, 0.359794, 23.183884], [4.332936, 6.784751, 1.018913], [4.329766, 2.503778, 23.198662], [4.329766, 2.503778, 1.002681], [4.326596, -1.777195, 23.182431], [5.568612, 4.647761, 1.017459], [5.56632, 0.366766, 23.182431], [6.802687, 6.77928, 1.017459], [6.805933, 2.502897, 23.183884], [0.560513, 0.27938, 4.984842], [5.549575, 1.774838, 2.995415], [1.814879, 2.510487, 5.033784], [0.622646, 1.780323, 3.033061], [3.198378, 4.631952, 4.984842], [1.867456, 3.935289, 3.033061], [3.052408, 0.459879, 4.984842], [3.094166, 6.070648, 3.02095], [4.329766, 2.503778, 5.008314], [3.088582, 1.811862, 2.995415], [5.593021, 4.678379, 5.033784], [4.351142, 3.924633, 2.995415], [6.816999, 6.742833, 5.033784], [5.556796, 6.075965, 3.033061], [1.35106, -1.677017, 15.078952], [6.196111, 0.234161, 17.068379], [4.862754, 3.838095, 15.116598], [3.460077, 3.582513, 17.117321], [7.140845, 2.893567, 15.078952], [5.698824, 2.717583, 17.117321], [3.261794, -0.125582, 15.078952], [1.858566, -0.349718, 17.091851], [6.800966, 5.357274, 15.104486], [4.126539, -1.165478, 17.068379], [2.90772, 2.2982, 15.116598], [7.609048, 4.162406, 17.068379], [5.218825, 1.375039, 15.116598], [3.830398, 1.211237, 17.117321], [2.564355, 4.742569, 11.098894], [6.095178, 0.264987, 13.102449], [4.855951, 3.824851, 11.100347], [3.448776, 3.620003, 13.100996], [7.151322, 2.913273, 11.098894], [5.736941, 2.708625, 13.100996], [3.273622, -0.144509, 11.098894], [1.858566, -0.349718, 13.086218], [6.800966, 5.357274, 11.115126], [5.38591, 5.152064, 13.102449], [2.922591, 2.298931, 11.100347], [1.508211, 2.094282, 13.102449], [5.210756, 1.387552, 11.100347], [3.803581, 1.182705, 13.100996], [2.463421, 4.773394, 7.132964], [7.308473, 6.684573, 9.122391], [4.829134, 3.796319, 7.084023], [3.440708, 3.632517, 9.084745], [1.050484, 0.84515, 7.132964], [5.751812, 2.709356, 9.084745], [4.532993, 6.173033, 7.132964], [1.858566, -0.349718, 9.096857], [6.800966, 5.357274, 7.109492], [5.397738, 5.133138, 9.122391], [2.960709, 2.289972, 7.084023], [1.518688, 2.113989, 9.122391], [5.199456, 1.425042, 7.084023], [3.796779, 1.169461, 9.084745]]}, "relaxed_by_dft_angstrom": {"symbols": ["Co", "Co", "Co", "Co", "Co", "Co", "Co", "Co", "Co", "Co", "Co", "Co", "Co", "Co", "Co", "Co", "Co", "Co", "Co", "Co", "Co", "Co", "Co", "Co", "Co", "Co", "Co", "Co", "Co", "Co", "Co", "Co", "Co", "Co", "Co", "Co", "Co", "Co", "Co", "Co", "Co", "Co", "Co", "Co", "Co", "Co", "Co", "Co", "Co", "Co", "Co", "Co", "Co", "Co", "Co", "Co", "Co", "Co", "Co", "Co", "Co", "Co", "Co", "Co", "Co", "Co", "Co", "Co", "Co", "Co", "Co", "Co", "Co", "Co", "Co", "Co", "Co", "Co", "Co", "Co", "Co", "Co", "Co", "Co"], "cell": [[6.178, 2.140122, 0.0], [1.2356, 6.420366, 0.0], [1.2356, -3.56687, 24.167073]], "positions": [[3.113488, 3.237392, 21.178122], [8.104955, 4.732617, 19.207993], [3.109112, -1.064983, 21.14821], [1.845696, -1.74068, 19.164713], [4.302576, 1.083643, 21.178122], [3.06961, 0.334617, 19.164713], [5.573234, 3.190298, 21.178122], [4.329766, 2.503778, 19.206269], [5.565366, -1.063092, 21.175832], [5.608003, 4.540315, 19.207993], [6.791856, 1.065032, 21.14821], [5.454341, 0.378523, 19.207993], [8.030731, 3.231041, 21.14821], [6.838393, 2.497031, 19.164713], [0.619379, 0.366729, 1.002921], [8.040153, 4.640826, 23.198422], [1.853692, 2.502887, 0.995248], [1.855358, -1.77269, 23.206095], [3.093298, 4.639257, 1.002921], [3.0925, 0.358989, 23.206095], [4.334221, 6.785591, 1.002921], [4.329766, 2.503778, 23.218346], [4.329766, 2.503778, 0.982997], [4.325311, -1.778036, 23.198422], [5.567032, 4.648567, 0.995248], [5.566234, 0.368299, 23.198422], [6.804175, 6.780246, 0.995248], [6.805841, 2.504668, 23.206095], [0.554578, 0.274939, 4.99335], [5.546044, 1.770163, 3.023222], [1.821139, 2.510525, 5.03663], [0.628802, 1.776515, 3.053133], [3.205192, 4.629032, 4.99335], [1.867677, 3.942524, 3.053133], [3.051529, 0.467241, 4.99335], [3.094166, 6.070648, 3.025511], [4.329766, 2.503778, 4.995074], [3.086298, 1.817257, 3.023222], [5.589923, 4.672939, 5.03663], [4.356956, 3.923913, 3.023222], [6.813837, 6.748235, 5.03663], [5.55042, 6.072539, 3.053133], [1.356725, -1.678507, 15.106758], [6.203522, 0.234343, 17.076887], [4.869883, 3.839346, 15.13667], [3.459219, 3.588715, 17.120167], [7.136722, 2.889405, 15.106758], [5.704623, 2.715225, 17.120167], [3.260251, -0.119931, 15.106758], [1.858566, -0.349718, 17.078611], [6.800966, 5.357274, 15.109048], [4.122676, -1.15915, 17.076887], [2.903072, 2.303748, 15.13667], [7.6055, 4.155896, 17.076887], [5.216344, 1.368239, 15.13667], [3.825457, 1.207394, 17.120167], [2.563706, 4.741177, 11.114885], [6.095826, 0.266379, 13.086458], [4.854928, 3.8263, 11.122559], [3.44701, 3.619842, 13.078785], [7.15044, 2.914531, 11.114885], [5.737685, 2.710235, 13.078785], [3.275152, -0.144374, 11.114885], [1.858566, -0.349718, 13.066533], [6.800966, 5.357274, 11.13481], [5.384381, 5.15193, 13.086458], [2.921848, 2.29732, 11.122559], [1.509092, 2.093025, 13.086458], [5.212523, 1.387713, 11.122559], [3.804604, 1.181256, 13.078785], [2.45601, 4.773212, 7.124457], [7.302807, 6.686062, 9.094585], [4.834076, 3.800162, 7.081176], [3.443188, 3.639317, 9.064674], [1.054032, 0.851659, 7.124457], [5.756461, 2.703808, 9.064674], [4.536856, 6.166706, 7.124457], [1.858566, -0.349718, 9.092295], [6.800966, 5.357274, 7.122733], [5.399281, 5.127486, 9.094585], [2.95491, 2.292331, 7.081176], [1.52281, 2.118151, 9.094585], [5.200313, 1.418841, 7.081176], [3.78965, 1.168209, 9.064674]]}}, {"cell": "Σ7(0001) twist boundary with one Pb", "site": "in place of one Co, 0.4 Å from site 1, with like sites only 2.26 Å apart, 10 neighbours at 2.47–2.62 Å and the next at 3.25", "energy_from_the_grain_eV": -0.199, "dft_version": "0.2.0", "k_mesh": [5, 5, 2], "energy_eV": -437833.01520286006, "stress_GPa": [[-4.0059, 0.0011, 0.0307], [0.0011, -3.9936, 0.0191], [0.0307, 0.0191, -6.1047]], "total_site_moment_bohr_magnetons": 156.57, "start_made_by": "relaxation in the learned potential PET-OMat", "start_angstrom": {"symbols": ["Co", "Co", "Co", "Co", "Co", "Co", "Co", "Co", "Co", "Co", "Co", "Co", "Co", "Co", "Co", "Co", "Co", "Co", "Co", "Co", "Co", "Co", "Co", "Co", "Co", "Co", "Co", "Co", "Pb", "Co", "Co", "Co", "Co", "Co", "Co", "Co", "Co", "Co", "Co", "Co", "Co", "Co", "Co", "Co", "Co", "Co", "Co", "Co", "Co", "Co", "Co", "Co", "Co", "Co", "Co", "Co", "Co", "Co", "Co", "Co", "Co", "Co", "Co", "Co", "Co", "Co", "Co", "Co", "Co", "Co", "Co", "Co", "Co", "Co", "Co", "Co", "Co", "Co", "Co", "Co", "Co", "Co", "Co", "Co"], "cell": [[6.178, 2.140122, 0.0], [1.2356, 6.420366, 0.0], [1.2356, -3.56687, 24.167073]], "positions": [[3.276505, 3.426429, 21.157196], [8.238631, 4.888618, 19.161184], [3.292256, -0.875782, 21.146271], [2.062774, -1.610102, 19.166848], [4.478364, 1.281539, 21.138537], [3.205448, 0.49058, 19.205477], [5.739578, 3.402047, 21.129051], [4.469021, 2.705545, 19.182933], [5.755667, -0.836953, 21.161785], [5.852351, 4.821542, 19.199813], [6.99539, 1.275597, 21.136785], [5.700684, 0.673901, 19.199813], [8.200262, 3.438679, 21.136785], [6.973511, 2.70834, 19.156848], [0.800403, 0.568951, 0.962124], [8.216551, 4.845862, 23.172779], [2.043541, 2.715525, 0.94016], [2.034298, -1.571687, 23.178998], [3.277743, 4.837254, 0.946379], [3.271229, 0.567012, 23.163353], [4.523063, 6.999403, 0.94791], [4.510358, 2.709188, 23.176471], [4.497819, 2.709184, 0.942687], [4.509335, -1.575362, 23.157134], [5.727387, 4.855774, 0.941691], [5.745368, 0.572893, 23.157134], [6.983266, 6.973188, 0.941691], [6.979681, 2.710151, 23.164476], [0.795839, 0.563817, 5.020295], [5.679878, 1.951993, 2.9069], [2.05929, 2.834409, 5.019519], [0.805111, 2.062993, 2.899165], [3.381072, 4.769034, 5.025184], [2.058408, 4.169439, 2.995949], [3.396588, 0.623522, 5.031134], [3.33656, 6.241796, 2.883651], [4.391639, 2.658944, 5.003435], [3.236839, 2.004889, 3.003684], [5.637349, 4.926924, 5.025469], [4.527429, 4.102849, 3.003684], [6.955845, 6.862262, 5.025469], [5.737797, 6.271824, 3.000084], [1.173355, -1.870818, 15.156362], [5.963042, -0.044825, 17.085909], [4.692935, 3.611536, 15.148629], [3.27212, 3.427959, 17.127665], [6.975652, 2.704219, 15.127631], [5.609236, 2.484752, 17.117868], [3.09254, -0.318487, 15.146673], [1.681566, -0.513052, 17.101784], [6.606459, 5.139778, 15.123426], [3.867881, -1.442027, 17.085909], [2.725182, 2.109494, 15.148629], [7.472773, 4.004449, 17.123533], [5.0583, 1.162581, 15.13894], [3.693404, 1.054176, 17.080244], [2.381765, 4.525822, 11.167165], [5.924489, 0.057099, 13.126389], [4.674587, 3.641723, 11.173386], [3.271209, 3.421594, 13.118278], [6.978892, 2.709638, 11.173269], [5.565324, 2.508291, 13.10665], [3.105758, -0.346874, 11.173342], [1.684049, -0.556485, 13.109177], [6.621193, 5.159999, 11.177035], [5.208929, 4.94905, 13.126389], [2.760157, 2.096169, 11.173386], [1.335576, 1.893446, 13.11287], [5.037667, 1.172193, 11.179563], [3.628047, 0.978683, 13.120169], [2.343004, 4.524202, 7.127891], [7.137912, 6.501599, 9.115027], [4.694103, 3.673242, 7.133555], [3.275455, 3.428556, 9.098939], [0.805323, 0.574768, 7.445273], [5.525214, 2.497378, 9.187342], [4.32404, 6.005234, 7.127619], [1.709308, -0.592727, 9.202855], [6.684534, 5.173879, 7.149368], [5.24075, 4.94525, 9.115027], [2.773551, 2.073845, 7.133555], [1.357573, 1.938863, 9.179608], [4.993065, 1.213743, 7.133283], [3.607008, 0.953123, 9.122761]]}, "relaxed_by_dft_angstrom": {"symbols": ["Co", "Co", "Co", "Co", "Co", "Co", "Co", "Co", "Co", "Co", "Co", "Co", "Co", "Co", "Co", "Co", "Co", "Co", "Co", "Co", "Co", "Co", "Co", "Co", "Co", "Co", "Co", "Co", "Pb", "Co", "Co", "Co", "Co", "Co", "Co", "Co", "Co", "Co", "Co", "Co", "Co", "Co", "Co", "Co", "Co", "Co", "Co", "Co", "Co", "Co", "Co", "Co", "Co", "Co", "Co", "Co", "Co", "Co", "Co", "Co", "Co", "Co", "Co", "Co", "Co", "Co", "Co", "Co", "Co", "Co", "Co", "Co", "Co", "Co", "Co", "Co", "Co", "Co", "Co", "Co", "Co", "Co", "Co", "Co"], "cell": [[6.178, 2.140122, 0.0], [1.2356, 6.420366, 0.0], [1.2356, -3.56687, 24.167073]], "positions": [[3.270604, 3.419669, 21.167851], [8.242543, 4.884121, 19.155845], [3.286896, -0.878342, 21.165008], [2.052585, -1.617492, 19.152697], [4.484064, 1.273374, 21.167073], [3.200232, 0.472682, 19.200348], [5.728489, 3.399817, 21.152217], [4.458534, 2.710809, 19.156749], [5.748227, -0.839553, 21.164123], [5.857526, 4.82837, 19.199946], [7.001175, 1.277528, 21.150359], [5.697027, 0.673338, 19.202595], [8.203765, 3.440023, 21.150761], [6.979365, 2.705083, 19.179235], [0.799735, 0.565993, 0.981264], [8.211682, 4.840357, 23.165688], [2.043914, 2.711172, 0.962757], [2.031326, -1.571443, 23.165525], [3.270913, 4.836356, 0.962086], [3.267015, 0.565583, 23.134156], [4.521651, 7.000137, 0.966365], [4.510348, 2.706815, 23.165494], [4.498082, 2.710646, 0.962445], [4.506646, -1.577567, 23.134075], [5.722819, 4.852249, 0.966381], [5.743373, 0.567057, 23.134119], [6.981692, 6.966291, 0.967004], [6.977065, 2.704946, 23.150106], [0.80599, 0.571339, 5.019385], [5.680141, 1.957511, 2.874025], [2.056434, 2.838509, 5.035994], [0.800422, 2.068841, 2.873021], [3.375858, 4.771243, 5.035866], [2.061514, 4.171082, 2.986363], [3.395389, 0.604168, 5.02699], [3.335473, 6.23643, 2.87319], [4.391929, 2.661721, 5.032431], [3.226964, 1.996404, 2.987418], [5.657074, 4.936089, 5.02383], [4.526816, 4.094602, 2.98765], [6.952442, 6.871085, 5.021372], [5.742555, 6.274462, 2.981943], [1.173804, -1.859453, 15.144262], [5.954667, -0.0462, 17.085593], [4.692253, 3.606714, 15.146354], [3.276081, 3.423155, 17.109618], [6.98175, 2.711547, 15.126543], [5.613246, 2.49621, 17.130312], [3.099702, -0.319013, 15.128529], [1.675008, -0.505031, 17.126336], [6.606486, 5.144635, 15.131203], [3.87243, -1.438364, 17.083152], [2.725136, 2.106336, 15.145849], [7.478057, 4.002863, 17.12624], [5.064186, 1.168989, 15.131236], [3.706641, 1.058602, 17.085683], [2.381356, 4.526809, 11.1635], [5.924295, 0.058798, 13.13502], [4.677099, 3.645957, 11.162986], [3.275383, 3.42478, 13.127517], [6.98148, 2.710836, 11.158324], [5.564342, 2.513189, 13.109731], [3.103934, -0.333397, 11.171062], [1.683943, -0.557238, 13.10955], [6.614434, 5.154788, 11.170713], [5.213197, 4.953253, 13.135072], [2.765947, 2.099008, 11.163055], [1.341215, 1.897581, 13.109474], [5.048418, 1.170814, 11.170163], [3.63009, 0.982132, 13.13512], [2.349243, 4.522713, 7.119247], [7.140577, 6.511773, 9.120479], [4.689383, 3.668031, 7.119634], [3.272974, 3.422001, 9.083207], [0.800742, 0.565227, 7.485412], [5.506735, 2.501798, 9.201164], [4.314245, 6.016418, 7.1258], [1.718326, -0.602286, 9.200913], [6.681092, 5.165393, 7.125812], [5.249946, 4.949689, 9.121065], [2.776263, 2.068287, 7.122956], [1.357425, 1.947165, 9.201903], [4.998114, 1.220123, 7.124608], [3.607111, 0.946912, 9.122159]]}}, {"cell": "Σ7(0001) twist boundary with one Pb", "site": "in place of one Co, 0.0 Å from site 3, 12 neighbours at 2.53–2.64 Å and the next at 3.48", "energy_from_the_grain_eV": 0.157, "dft_version": "0.2.0", "k_mesh": [5, 5, 2], "energy_eV": -437832.65497184324, "stress_GPa": [[-4.2874, -0.0094, 0.0068], [-0.0094, -4.265, -0.0175], [0.0068, -0.0175, -6.1896]], "total_site_moment_bohr_magnetons": 156.53, "start_made_by": "relaxation in the learned potential PET-OMat", "start_angstrom": {"symbols": ["Co", "Co", "Co", "Co", "Co", "Co", "Co", "Co", "Co", "Co", "Co", "Co", "Co", "Co", "Co", "Co", "Co", "Co", "Co", "Co", "Co", "Co", "Co", "Co", "Co", "Co", "Co", "Co", "Co", "Co", "Co", "Co", "Co", "Co", "Co", "Co", "Pb", "Co", "Co", "Co", "Co", "Co", "Co", "Co", "Co", "Co", "Co", "Co", "Co", "Co", "Co", "Co", "Co", "Co", "Co", "Co", "Co", "Co", "Co", "Co", "Co", "Co", "Co", "Co", "Co", "Co", "Co", "Co", "Co", "Co", "Co", "Co", "Co", "Co", "Co", "Co", "Co", "Co", "Co", "Co", "Co", "Co", "Co", "Co"], "cell": [[6.178, 2.140122, 0.0], [1.2356, 6.420366, 0.0], [1.2356, -3.56687, 24.167073]], "positions": [[3.116124, 3.238375, 21.154566], [8.109035, 4.737177, 19.197457], [3.112369, -1.065188, 21.123158], [1.848663, -1.73891, 19.15572], [4.304524, 1.084621, 21.154566], [3.070711, 0.335487, 19.15572], [5.575531, 3.190683, 21.154566], [4.33206, 2.504559, 19.197987], [5.56766, -1.062311, 21.153651], [5.612675, 4.537661, 19.197457], [6.792814, 1.065473, 21.123158], [5.45247, 0.378962, 19.197457], [8.033398, 3.23315, 21.123158], [6.841206, 2.496736, 19.15572], [0.624154, 0.38085, 0.942459], [8.042437, 4.640027, 23.160713], [1.846376, 2.500995, 0.942845], [1.855386, -1.770223, 23.162258], [3.082799, 4.635518, 0.942459], [3.094466, 0.356965, 23.162258], [4.346827, 6.777553, 0.942459], [4.33206, 2.504559, 23.17791], [4.33206, 2.504559, 0.934663], [4.326241, -1.776456, 23.160713], [5.571814, 4.659007, 0.942845], [5.569901, 0.369862, 23.160713], [6.813589, 6.774043, 0.942845], [6.810728, 2.506569, 23.162258], [0.688042, 0.30061, 4.917411], [5.595952, 1.753806, 2.898294], [1.735582, 2.462829, 5.081122], [0.612468, 1.794613, 3.023768], [3.120347, 4.730966, 4.917411], [1.864288, 3.918515, 3.023768], [3.009792, 0.341982, 4.917411], [3.09646, 6.071429, 2.915918], [4.33206, 2.504559, 5.066885], [3.049942, 1.785373, 2.898294], [5.59416, 4.77404, 5.081122], [4.350285, 3.974499, 2.898294], [6.902039, 6.697175, 5.081122], [5.577024, 6.080795, 3.023768], [1.360268, -1.678044, 15.128965], [6.209385, 0.234163, 17.085525], [4.872587, 3.840928, 15.157635], [3.462368, 3.588435, 17.126312], [7.138115, 2.889265, 15.128965], [5.705569, 2.715796, 17.126312], [3.262196, -0.117908, 15.128965], [1.86086, -0.348937, 17.084895], [6.80326, 5.358055, 15.131762], [4.124018, -1.154797, 17.085525], [2.904468, 2.304485, 15.157635], [7.605177, 4.154068, 17.085525], [5.219125, 1.368265, 15.157635], [3.828242, 1.209448, 17.126312], [2.566212, 4.750781, 11.168986], [6.099834, 0.265752, 13.124145], [4.860784, 3.830052, 11.179826], [3.449464, 3.62091, 13.115058], [7.160268, 2.910717, 11.168986], [5.740147, 2.710734, 13.115058], [3.269699, -0.147819, 11.168986], [1.86086, -0.348937, 13.108], [6.80326, 5.358055, 11.187311], [5.387037, 5.154902, 13.124145], [2.919788, 2.299701, 11.179826], [1.509308, 2.093026, 13.124145], [5.215607, 1.383925, 11.179826], [3.806569, 1.182034, 13.115058], [2.495007, 4.753997, 7.137769], [7.327516, 6.676134, 9.153226], [4.862003, 3.864693, 7.271632], [3.441899, 3.644088, 9.155385], [1.020656, 0.830652, 7.137769], [5.764002, 2.705697, 9.155385], [4.538115, 6.209273, 7.137769], [1.86086, -0.348937, 9.116684], [6.80326, 5.358055, 7.169942], [5.399641, 5.153034, 9.153226], [2.889177, 2.283437, 7.271632], [1.504622, 2.104875, 9.153226], [5.244999, 1.365548, 7.271632], [3.79028, 1.163893, 9.155385]]}, "relaxed_by_dft_angstrom": {"symbols": ["Co", "Co", "Co", "Co", "Co", "Co", "Co", "Co", "Co", "Co", "Co", "Co", "Co", "Co", "Co", "Co", "Co", "Co", "Co", "Co", "Co", "Co", "Co", "Co", "Co", "Co", "Co", "Co", "Co", "Co", "Co", "Co", "Co", "Co", "Co", "Co", "Pb", "Co", "Co", "Co", "Co", "Co", "Co", "Co", "Co", "Co", "Co", "Co", "Co", "Co", "Co", "Co", "Co", "Co", "Co", "Co", "Co", "Co", "Co", "Co", "Co", "Co", "Co", "Co", "Co", "Co", "Co", "Co", "Co", "Co", "Co", "Co", "Co", "Co", "Co", "Co", "Co", "Co", "Co", "Co", "Co", "Co", "Co", "Co"], "cell": [[6.178, 2.140122, 0.0], [1.2356, 6.420366, 0.0], [1.2356, -3.56687, 24.167073]], "positions": [[3.114852, 3.235082, 21.173042], [8.110208, 4.74599, 19.194797], [3.111692, -1.063801, 21.133173], [1.847211, -1.735657, 19.154211], [4.308013, 1.085165, 21.173042], [3.06862, 0.332603, 19.154211], [5.573315, 3.193431, 21.173042], [4.33206, 2.504559, 19.194924], [5.56766, -1.062311, 21.176419], [5.619722, 4.532238, 19.194797], [6.794353, 1.065365, 21.133173], [5.44425, 0.375572, 19.194797], [8.032535, 3.23187, 21.133173], [6.844749, 2.496366, 19.154211], [0.627711, 0.386315, 0.967284], [8.044785, 4.636665, 23.149307], [1.843479, 2.50297, 0.960876], [1.854226, -1.770321, 23.138676], [3.076288, 4.635865, 0.967284], [3.095132, 0.35601, 23.138676], [4.349781, 6.771742, 0.967284], [4.33206, 2.504559, 23.167179], [4.33206, 2.504559, 0.950235], [4.322155, -1.776808, 23.149307], [5.574974, 4.660528, 0.960876], [5.57164, 0.373577, 23.149307], [6.813327, 6.770546, 0.960876], [6.811222, 2.507623, 23.138676], [0.682784, 0.277351, 4.956622], [5.602456, 1.745464, 2.863275], [1.716326, 2.452931, 5.08879], [0.605249, 1.790896, 3.01213], [3.143117, 4.738043, 4.956622], [1.871116, 3.914122, 3.01213], [2.992278, 0.358163, 4.956622], [3.09646, 6.071429, 2.923657], [4.33206, 2.504559, 5.034962], [3.039466, 1.783912, 2.863275], [5.595215, 4.795666, 5.08879], [4.354258, 3.984302, 2.863275], [6.920239, 6.685447, 5.08879], [5.577415, 6.088904, 3.01213], [1.359652, -1.678643, 15.124811], [6.212287, 0.232228, 17.086835], [4.871569, 3.840473, 15.156463], [3.463529, 3.587916, 17.130851], [7.137904, 2.890098, 15.124811], [5.70454, 2.715051, 17.130851], [3.263024, -0.118142, 15.124811], [1.86086, -0.348937, 17.089642], [6.80326, 5.358055, 15.132046], [4.124243, -1.151317, 17.086835], [2.905371, 2.303831, 15.156463], [7.60205, 4.152522, 17.086835], [5.21924, 1.369374, 15.156463], [3.828111, 1.210711, 17.130851], [2.56628, 4.74901, 11.166536], [6.100405, 0.26584, 13.127769], [4.861393, 3.826006, 11.16846], [3.450108, 3.620868, 13.116517], [7.158701, 2.911544, 11.166536], [5.739788, 2.710198, 13.116517], [3.271199, -0.146876, 11.166536], [1.86086, -0.348937, 13.112744], [6.80326, 5.358055, 11.184516], [5.386675, 5.15535, 13.127769], [2.922987, 2.302252, 11.16846], [1.5091, 2.092487, 13.127769], [5.2118, 1.385421, 11.16846], [3.806284, 1.182612, 13.116517], [2.494764, 4.757764, 7.15076], [7.330509, 6.677634, 9.156536], [4.850107, 3.862525, 7.234543], [3.440681, 3.635709, 9.144567], [1.02404, 0.82898, 7.15076], [5.757353, 2.710942, 9.144567], [4.534975, 6.207178, 7.15076], [1.86086, -0.348937, 9.111677], [6.80326, 5.358055, 7.189827], [5.396847, 5.154877, 9.156536], [2.897004, 2.274219, 7.234543], [1.504424, 2.101533, 9.156536], [5.249068, 1.376934, 7.234543], [3.798146, 1.167028, 9.144567]]}}, {"cell": "Σ7(0001) twist boundary with one Pb", "site": "in place of one Co, 0.0 Å from site 6, with like sites only 2.42 Å apart, 12 neighbours at 2.56–2.62 Å and the next at 3.46", "energy_from_the_grain_eV": 0.229, "dft_version": "0.2.0", "k_mesh": [5, 5, 2], "energy_eV": -437832.589401678, "stress_GPa": [[-4.4167, 0.0003, -0.0423], [0.0003, -4.483, -0.0505], [-0.0423, -0.0505, -6.0593]], "total_site_moment_bohr_magnetons": 156.69, "start_made_by": "relaxation in the learned potential PET-OMat", "start_angstrom": {"symbols": ["Co", "Co", "Co", "Co", "Co", "Co", "Co", "Co", "Co", "Co", "Co", "Co", "Co", "Co", "Co", "Co", "Co", "Co", "Co", "Co", "Co", "Co", "Co", "Co", "Co", "Co", "Co", "Co", "Co", "Co", "Co", "Co", "Co", "Co", "Co", "Co", "Co", "Co", "Co", "Co", "Co", "Co", "Co", "Co", "Co", "Co", "Co", "Co", "Co", "Co", "Co", "Co", "Co", "Co", "Co", "Co", "Co", "Co", "Co", "Co", "Co", "Co", "Co", "Co", "Co", "Pb", "Co", "Co", "Co", "Co", "Co", "Co", "Co", "Co", "Co", "Co", "Co", "Co", "Co", "Co", "Co", "Co", "Co", "Co"], "cell": [[6.178, 2.140122, 0.0], [1.2356, 6.420366, 0.0], [1.2356, -3.56687, 24.167073]], "positions": [[3.109548, 3.245273, 21.209058], [8.093276, 4.748129, 19.252709], [3.103764, -1.055839, 21.178669], [1.842355, -1.733159, 19.206711], [4.297181, 1.090963, 21.208224], [3.062782, 0.344745, 19.199954], [5.568758, 3.196918, 21.211107], [4.324386, 2.511085, 19.25125], [5.558954, -1.054727, 21.208805], [5.59975, 4.544469, 19.255011], [6.786004, 1.071285, 21.178729], [5.445624, 0.385836, 19.245362], [8.028057, 3.240105, 21.180787], [6.836567, 2.506587, 19.216713], [0.615739, 0.371927, 1.008506], [8.035485, 4.647087, 23.217584], [1.850253, 2.507598, 1.001506], [1.850763, -1.766396, 23.224452], [3.090236, 4.644378, 1.008712], [3.08809, 0.364715, 23.225188], [4.331212, 6.790817, 1.008588], [4.324783, 2.509266, 23.23724], [4.326069, 2.508763, 0.988276], [4.320066, -1.772233, 23.217472], [5.56436, 4.653984, 1.000791], [5.561444, 0.374882, 23.217611], [6.800697, 6.784667, 1.000892], [6.801773, 2.510341, 23.224573], [0.550218, 0.273284, 4.973098], [5.541935, 1.771762, 3.015149], [1.819108, 2.513566, 5.018534], [0.625724, 1.779283, 3.047316], [3.206582, 4.629492, 4.969882], [1.86495, 3.945408, 3.045051], [3.045664, 0.470463, 4.97933], [3.091284, 6.074399, 3.01779], [4.329047, 2.506073, 4.976108], [3.083366, 1.820708, 3.017552], [5.589288, 4.674828, 5.021191], [4.35583, 3.926078, 3.01497], [6.810797, 6.747787, 5.01621], [5.545804, 6.075519, 3.047346], [1.375345, -1.670214, 15.140459], [6.22302, 0.235024, 17.134142], [4.852459, 3.779746, 15.276979], [3.455391, 3.577047, 17.179357], [7.127248, 2.890599, 15.141097], [5.715167, 2.690754, 17.175906], [3.223812, -0.063965, 15.245585], [1.858711, -0.357426, 17.128954], [6.874278, 5.359421, 15.248504], [4.134898, -1.170831, 17.127139], [2.915014, 2.305049, 15.181202], [7.631942, 4.127104, 17.136728], [5.231433, 1.349786, 15.169676], [3.84606, 1.204394, 17.168552], [2.583901, 4.75169, 11.090675], [6.186979, 0.309287, 13.089189], [4.835555, 3.758936, 10.992812], [3.369598, 3.56587, 13.080967], [7.142466, 2.915602, 11.090769], [5.7487, 2.608343, 13.082988], [3.242812, -0.094169, 10.987483], [1.783358, -0.309079, 13.070329], [6.87835, 5.362644, 11.007515], [5.394881, 5.146218, 13.092232], [2.930312, 2.293087, 11.087048], [1.603923, 2.038625, 13.090872], [5.225947, 1.367521, 11.099697], [3.811792, 1.273699, 13.086009], [2.462161, 4.776953, 7.086027], [7.317639, 6.692515, 9.052149], [4.840561, 3.798796, 7.056149], [3.436298, 3.639678, 9.020304], [1.059918, 0.854794, 7.086237], [5.766724, 2.693842, 9.024053], [4.545427, 6.166644, 7.096002], [1.856506, -0.347131, 9.049344], [6.808726, 5.359053, 7.096035], [5.40735, 5.127691, 9.061376], [2.961439, 2.292632, 7.047342], [1.537084, 2.104556, 9.04963], [5.207193, 1.41973, 7.046212], [3.805077, 1.178372, 9.020577]]}, "relaxed_by_dft_angstrom": {"symbols": ["Co", "Co", "Co", "Co", "Co", "Co", "Co", "Co", "Co", "Co", "Co", "Co", "Co", "Co", "Co", "Co", "Co", "Co", "Co", "Co", "Co", "Co", "Co", "Co", "Co", "Co", "Co", "Co", "Co", "Co", "Co", "Co", "Co", "Co", "Co", "Co", "Co", "Co", "Co", "Co", "Co", "Co", "Co", "Co", "Co", "Co", "Co", "Co", "Co", "Co", "Co", "Co", "Co", "Co", "Co", "Co", "Co", "Co", "Co", "Co", "Co", "Co", "Co", "Co", "Co", "Pb", "Co", "Co", "Co", "Co", "Co", "Co", "Co", "Co", "Co", "Co", "Co", "Co", "Co", "Co", "Co", "Co", "Co", "Co"], "cell": [[6.178, 2.140122, 0.0], [1.2356, 6.420366, 0.0], [1.2356, -3.56687, 24.167073]], "positions": [[3.116802, 3.240798, 21.216676], [8.109584, 4.739661, 19.254191], [3.111702, -1.061011, 21.18763], [1.855031, -1.736749, 19.207614], [4.305443, 1.086367, 21.216966], [3.072504, 0.338634, 19.20789], [5.574779, 3.190074, 21.223969], [4.336372, 2.507758, 19.251368], [5.569051, -1.058757, 21.218088], [5.624563, 4.534036, 19.272081], [6.795696, 1.066566, 21.186135], [5.455481, 0.376957, 19.254148], [8.034096, 3.233572, 21.186242], [6.845525, 2.495296, 19.215609], [0.618531, 0.369286, 1.016788], [8.04112, 4.642195, 23.21581], [1.852339, 2.504447, 1.007495], [1.855923, -1.770399, 23.220929], [3.092521, 4.640372, 1.015673], [3.092101, 0.360588, 23.222704], [4.335658, 6.787134, 1.015008], [4.328906, 2.50546, 23.23626], [4.328585, 2.505898, 0.992736], [4.324624, -1.776435, 23.21541], [5.567918, 4.65053, 1.006507], [5.566147, 0.371809, 23.214957], [6.803549, 6.780772, 1.007919], [6.807278, 2.505922, 23.221699], [0.554544, 0.262815, 4.962571], [5.543676, 1.769045, 3.005814], [1.820561, 2.513289, 5.019015], [0.626253, 1.778071, 3.04367], [3.217017, 4.629621, 4.963241], [1.867765, 3.941953, 3.039833], [3.048389, 0.473232, 4.974569], [3.094403, 6.071468, 3.015176], [4.332189, 2.506101, 4.978117], [3.085236, 1.817675, 3.009588], [5.593722, 4.671595, 5.030088], [4.359801, 3.9233, 3.006192], [6.811938, 6.74391, 5.013375], [5.548802, 6.071133, 3.043826], [1.368646, -1.660544, 15.130562], [6.213493, 0.249165, 17.135792], [4.84851, 3.794985, 15.273207], [3.444481, 3.579499, 17.179173], [7.124437, 2.902987, 15.131966], [5.70857, 2.70211, 17.183124], [3.225743, -0.060493, 15.235611], [1.851165, -0.348738, 17.137508], [6.858441, 5.370379, 15.25595], [4.116999, -1.161128, 17.164268], [2.910966, 2.311567, 15.16344], [7.615421, 4.140438, 17.143044], [5.220935, 1.360116, 15.158735], [3.834162, 1.215036, 17.182377], [2.582912, 4.752263, 11.077019], [6.191991, 0.302961, 13.106015], [4.837934, 3.757054, 10.959321], [3.381492, 3.563947, 13.088923], [7.139574, 2.916273, 11.078387], [5.730806, 2.601402, 13.09659], [3.24238, -0.105938, 10.955719], [1.775033, -0.292039, 13.088938], [6.872478, 5.364505, 10.977857], [5.390311, 5.148747, 13.110954], [2.928444, 2.290021, 11.069628], [1.593787, 2.059196, 13.105815], [5.221935, 1.364032, 11.085486], [3.791937, 1.265143, 13.092907], [2.446756, 4.79157, 7.064635], [7.314261, 6.689368, 9.062066], [4.827325, 3.795633, 7.052794], [3.431128, 3.644193, 9.028018], [1.063516, 0.865074, 7.064651], [5.762166, 2.695036, 9.032627], [4.538152, 6.16248, 7.087668], [1.848828, -0.348138, 9.058278], [6.808993, 5.362618, 7.08442], [5.403262, 5.135081, 9.059882], [2.965294, 2.289511, 7.036826], [1.52731, 2.101107, 9.063464], [5.204708, 1.43005, 7.028757], [3.802223, 1.182489, 9.03233]]}}], "run_times": ["r²SCAN lattice constants in the DFT code (2 atoms): 114 s on 16 vCPUs (AMD EPYC).", "r²SCAN equation of state in the DFT code (2 atoms): 35 s on 16 vCPUs (AMD EPYC).", "vibrations with the learned potential PET-OMat (96 atoms): 72 s on 16 vCPUs (AMD EPYC).", "search for sites, and vibrations, with the learned potential PET-OMat, 4 runs (80 to 96 atoms): 110 to 333 s each on 16 vCPUs (AMD EPYC).", "r²SCAN relaxation, 13 runs (80 to 96 atoms): 153 to 4,084 s each on 60 vCPUs (AMD EPYC, Intel Xeon).", "search for the boundary's structure with the learned potential PET-OMat, 3 runs (80 to 96 atoms): 78 to 117 s each on 16 vCPUs (Intel Xeon).", "r²SCAN relaxation (84 atoms): 2,105 s on 16 vCPUs (Intel Xeon)."]}